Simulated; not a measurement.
{"material": "Sb in Ru at 500 K", "family": "solutes at the grain boundaries of liners, plugs and other chip metals", "design": {"metal": "Ru", "solute": "Sb", "kelvin": 500}, "subject": "A solute's segregation to high-angle grain boundaries of a metal", "method": "The DFT code: r²SCAN with PAW at 420 eV and Gaussian smearing of 0.2 eV, extrapolated to none, with spin where the host is Co, and a starting spin on solutes that may keep one. One solute lies in a crystal of 96 to 128 atoms, or at one of three high-angle boundaries in a periodic bicrystal of 80 to 112. The learned potential PET-OMat (or PET-MAD, for Ti, and for O and F in Co, Mo and W) picks up to four sites at each, and DFT relaxes them. The boundaries' widths, the harmonic vibrations and the thermal expansion come from such a potential. White and Coghlan's isotherm combines the sites. Each energy is corrected, from DFT's stress, for the strain that the cell would release if the grain could swell or the boundary widen. The boundary's stiffness is the potential's.", "check_against_measurements": {"summary": "No usable free energy of one solute was found measured in any of these metals, so the checks are on others. On fourteen pairs in Cu, Ni, Al, Pt and Nb, the change between two solutes was 0.28 eV off, against 0.46 for predicting no change, and on ten in Fe it was 0.55 against 0.35, mostly since P and S were 1.1 and 0.7 eV too strong, with nearly every large change in the right direction. The measured values were about 0.6 of ours, so the error grows with the strength. Four pairs in hcp metals were checked, which is too few for a verdict. Ca and Y in Mg (−0.37 and −0.25 eV) were near the −0.32 and −0.27 that we derived from single boundaries' profiles (Mouhib 2024, whose own value from the peak is about −0.16, and Robson 2016). Co and Cr in Zr were too strong by 1.2 and 0.5 eV, against tracer diffusion's −0.07 and 0 (Corvalán Moya 2007), and the cause is unchecked. In an as-grown Ru film, which needn't be at equilibrium, one impurity that segregates in our calculation wasn't enriched at the boundaries (Wang and co-workers). Nothing checks the deepest site or the added volume, and the clean boundaries' energies, which the reports print, failed a check against hot metals, by threefold in W and Mo.", "properties": {"free energy of segregation to the boundaries": {"bar": "unchecked", "least_change_taken_as_resolved": "0.7 eV"}}, "failed": {"a clean boundary's energy": "an error in a change of 0.60 in the logarithm, against a bar of 0.30 and 0.50 for predicting no change"}}, "limits": "Three ordered boundaries stand for a polycrystal's. The sites fill independently, so solutes neither attract nor repel one another, beyond their own images 5 to 10 Å away. Whether the solute would dissolve or precipitate isn't tested. A site is set aside if the boundary rebuilds around it and stays so without the solute. In the small cell one grain can slide about 1 Å towards a solute. Such sites are kept, and their number is rough. A solute with no preference comes out near −0.05 eV, since the sites that are counted can make several monolayers. The boundaries in Ti, hcp Co and Au include twins or other boundaries of low energy, since some that are more general rebuild in the potential. r²SCAN in the DFT code gives hcp Co a fault of −75 mJ/m², against a measured 27 (Korner 1983), and magnetises Pd, which is held nonmagnetic here. The causes are unchecked. A solute with spin starts from one state in each cell, and no lower one is sought. In test cells of non-magnetic metals, of which only Cu's had a grain boundary, other starts lowered none by more than 0.13 eV, except Co in Au (0.7 eV). At the twist boundaries of Ti and hcp Co, the k-mesh lacks some of the cell's symmetry along its long axis, which the DFT code may warn of. The effect wasn't measured.", "values": [{"property": "volume that one dissolved atom adds", "value": 5.921, "unit": "Å³"}, {"property": "free energy of segregation to the boundaries", "value": -0.742, "unit": "eV"}, {"property": "segregation energy at the deepest site that was calculated", "value": -1.065, "unit": "eV"}], "free_energy_of_segregation_eV_by_kelvin": {"400": -0.756, "500": -0.742, "600": -0.73, "700": -0.719, "800": -0.712, "900": -0.708}, "report": "Ru is hcp here, with a = 2.704 Å, c = 4.262 Å and a bulk modulus of 339 GPa.\nIn the grain, Sb (in place of one Ru, 12 neighbours at 2.71–2.76 Å and the next at 3.79) changes the volume by +5.92 Å³, or +44% of one Ru atom's. The learned potential PET-OMat relaxed that cell, and r²SCAN relaxed it further.\nThe energy to move one Sb from the grain to each site, without vibrations, so that a negative one attracts it. The learned potential PET-OMat picked and first relaxed these sites, and r²SCAN in the DFT code relaxed them further wherever its forces asked for that. A site's number names a place in that clean boundary, and is the same for every solute in this metal. Its count can take in other sites that are nearly alike.\n  Σ7(21-30) tilt, clean 1.90 J/m² at 0 K:\n    -1.06 eV, counted as 6.6 sites/nm² (in place of one Ru, 0.1 Å from site 2, 10 neighbours at 2.61–2.89 Å and the next at 3.58)\n    -0.57 eV, counted as 6.6 sites/nm² (in place of one Ru, 0.2 Å from site 3, 9 neighbours at 2.49–2.80 Å and the next at 3.24)\n    -0.38 eV, counted as 6.6 sites/nm² (in place of one Ru, 0.1 Å from site 1, 10 neighbours at 2.52–2.73 Å and the next at 3.57)\n  (11-22) twin, clean 0.77 J/m² at 0 K:\n    -0.48 eV, counted as 8.5 sites/nm² (in place of one Ru, 0.1 Å from site 3, with like sites only 2.65 Å apart, 12 neighbours at 2.66–2.84 Å and the next at 3.72)\n    -0.34 eV, counted as 16.9 sites/nm² (in place of one Ru, 0.0 Å from site 1, with like sites only 2.50 Å apart, 11 neighbours at 2.58–2.83 Å and the next at 3.63)\n    -0.08 eV, counted as 16.9 sites/nm² (in place of one Ru, 0.0 Å from site 2, with like sites only 2.65 Å apart, 12 neighbours at 2.68–2.80 Å and the next at 3.73)\n  Σ7(0001) twist, clean 1.19 J/m² at 0 K:\n    -0.82 eV, counted as 15.8 sites/nm² (in place of one Ru, 0.2 Å from site 6, 10 neighbours at 2.54–2.83 Å and the next at 3.24)\nTo the three boundaries together, at 500 K and a quarter of a monolayer, the free energy of segregation is -0.74 eV. It would be -0.80 without the vibrations and thermal expansion, which are the learned potential's, on the structures that it relaxed.", "cells": [{"cell": "clean grain", "k_mesh": [5, 5, 5], "energy_eV": -565507.420461315, "stress_GPa": [[-0.1759, 0.0, -0.0], [0.0, -0.1759, -0.0], [-0.0, -0.0, -0.1115]], "total_site_moment_bohr_magnetons": 0.0, "start_made_by": "the ideal lattice", "start_angstrom": {"symbols": ["Ru", "Ru", "Ru", "Ru", "Ru", "Ru", "Ru", "Ru", "Ru", "Ru", "Ru", "Ru", "Ru", "Ru", "Ru", "Ru", "Ru", "Ru", "Ru", "Ru", "Ru", "Ru", "Ru", "Ru", "Ru", "Ru", "Ru", "Ru", "Ru", "Ru", "Ru", "Ru", "Ru", "Ru", "Ru", "Ru", "Ru", "Ru", "Ru", "Ru", "Ru", "Ru", "Ru", "Ru", "Ru", "Ru", "Ru", "Ru", "Ru", "Ru", "Ru", "Ru", "Ru", "Ru", "Ru", "Ru", "Ru", "Ru", "Ru", "Ru", "Ru", "Ru", "Ru", "Ru", "Ru", "Ru", "Ru", "Ru", "Ru", "Ru", "Ru", "Ru", "Ru", "Ru", "Ru", "Ru", "Ru", "Ru", "Ru", "Ru", "Ru", "Ru", "Ru", "Ru", "Ru", "Ru", "Ru", "Ru", "Ru", "Ru", "Ru", "Ru", "Ru", "Ru", "Ru", "Ru"], "cell": [[10.8148, 0.0, 0.0], [-5.4074, 9.365892, 0.0], [0.0, 0.0, 12.7848]], "positions": [[0.0, 0.0, 0.0], [0.0, 1.560982, 2.1308], [0.0, 0.0, 4.2616], [0.0, 1.560982, 6.3924], [0.0, 0.0, 8.5232], [0.0, 1.560982, 10.654], [-1.35185, 2.341473, 0.0], [-1.35185, 3.902455, 2.1308], [-1.35185, 2.341473, 4.2616], [-1.35185, 3.902455, 6.3924], [-1.35185, 2.341473, 8.5232], [-1.35185, 3.902455, 10.654], [-2.7037, 4.682946, 0.0], [-2.7037, 6.243928, 2.1308], [-2.7037, 4.682946, 4.2616], [-2.7037, 6.243928, 6.3924], [-2.7037, 4.682946, 8.5232], [-2.7037, 6.243928, 10.654], [-4.05555, 7.024419, 0.0], [-4.05555, 8.585401, 2.1308], [-4.05555, 7.024419, 4.2616], [-4.05555, 8.585401, 6.3924], [-4.05555, 7.024419, 8.5232], [-4.05555, 8.585401, 10.654], [2.7037, 0.0, 0.0], [2.7037, 1.560982, 2.1308], [2.7037, 0.0, 4.2616], [2.7037, 1.560982, 6.3924], [2.7037, 0.0, 8.5232], [2.7037, 1.560982, 10.654], [1.35185, 2.341473, 0.0], [1.35185, 3.902455, 2.1308], [1.35185, 2.341473, 4.2616], [1.35185, 3.902455, 6.3924], [1.35185, 2.341473, 8.5232], [1.35185, 3.902455, 10.654], [0.0, 4.682946, 0.0], [0.0, 6.243928, 2.1308], [0.0, 4.682946, 4.2616], [0.0, 6.243928, 6.3924], [0.0, 4.682946, 8.5232], [0.0, 6.243928, 10.654], [-1.35185, 7.024419, 0.0], [-1.35185, 8.585401, 2.1308], [-1.35185, 7.024419, 4.2616], [-1.35185, 8.585401, 6.3924], [-1.35185, 7.024419, 8.5232], [-1.35185, 8.585401, 10.654], [5.4074, 0.0, 0.0], [5.4074, 1.560982, 2.1308], [5.4074, 0.0, 4.2616], [5.4074, 1.560982, 6.3924], [5.4074, 0.0, 8.5232], [5.4074, 1.560982, 10.654], [4.05555, 2.341473, 0.0], [4.05555, 3.902455, 2.1308], [4.05555, 2.341473, 4.2616], [4.05555, 3.902455, 6.3924], [4.05555, 2.341473, 8.5232], [4.05555, 3.902455, 10.654], [2.7037, 4.682946, 0.0], [2.7037, 6.243928, 2.1308], [2.7037, 4.682946, 4.2616], [2.7037, 6.243928, 6.3924], [2.7037, 4.682946, 8.5232], [2.7037, 6.243928, 10.654], [1.35185, 7.024419, 0.0], [1.35185, 8.585401, 2.1308], [1.35185, 7.024419, 4.2616], [1.35185, 8.585401, 6.3924], [1.35185, 7.024419, 8.5232], [1.35185, 8.585401, 10.654], [8.1111, 0.0, 0.0], [8.1111, 1.560982, 2.1308], [8.1111, 0.0, 4.2616], [8.1111, 1.560982, 6.3924], [8.1111, 0.0, 8.5232], [8.1111, 1.560982, 10.654], [6.75925, 2.341473, 0.0], [6.75925, 3.902455, 2.1308], [6.75925, 2.341473, 4.2616], [6.75925, 3.902455, 6.3924], [6.75925, 2.341473, 8.5232], [6.75925, 3.902455, 10.654], [5.4074, 4.682946, 0.0], [5.4074, 6.243928, 2.1308], [5.4074, 4.682946, 4.2616], [5.4074, 6.243928, 6.3924], [5.4074, 4.682946, 8.5232], [5.4074, 6.243928, 10.654], [4.05555, 7.024419, 0.0], [4.05555, 8.585401, 2.1308], [4.05555, 7.024419, 4.2616], [4.05555, 8.585401, 6.3924], [4.05555, 7.024419, 8.5232], [4.05555, 8.585401, 10.654]]}, "relaxed_by_dft_angstrom": {"symbols": ["Ru", "Ru", "Ru", "Ru", "Ru", "Ru", "Ru", "Ru", "Ru", "Ru", "Ru", "Ru", "Ru", "Ru", "Ru", "Ru", "Ru", "Ru", "Ru", "Ru", "Ru", "Ru", "Ru", "Ru", "Ru", "Ru", "Ru", "Ru", "Ru", "Ru", "Ru", "Ru", "Ru", "Ru", "Ru", "Ru", "Ru", "Ru", "Ru", "Ru", "Ru", "Ru", "Ru", "Ru", "Ru", "Ru", "Ru", "Ru", "Ru", "Ru", "Ru", "Ru", "Ru", "Ru", "Ru", "Ru", "Ru", "Ru", "Ru", "Ru", "Ru", "Ru", "Ru", "Ru", "Ru", "Ru", "Ru", "Ru", "Ru", "Ru", "Ru", "Ru", "Ru", "Ru", "Ru", "Ru", "Ru", "Ru", "Ru", "Ru", "Ru", "Ru", "Ru", "Ru", "Ru", "Ru", "Ru", "Ru", "Ru", "Ru", "Ru", "Ru", "Ru", "Ru", "Ru", "Ru"], "cell": [[10.8148, 0.0, 0.0], [-5.4074, 9.365892, 0.0], [0.0, 0.0, 12.7848]], "positions": [[-0.0, -0.0, -0.0], [0.0, 1.560982, 2.1308], [-0.0, -0.0, 4.2616], [0.0, 1.560982, 6.3924], [-0.0, -0.0, 8.5232], [0.0, 1.560982, 10.654], [-1.35185, 2.341473, -0.0], [-1.35185, 3.902455, 2.1308], [-1.35185, 2.341473, 4.2616], [-1.35185, 3.902455, 6.3924], [-1.35185, 2.341473, 8.5232], [-1.35185, 3.902455, 10.654], [-2.7037, 4.682946, -0.0], [-2.7037, 6.243928, 2.1308], [-2.7037, 4.682946, 4.2616], [-2.7037, 6.243928, 6.3924], [-2.7037, 4.682946, 8.5232], [-2.7037, 6.243928, 10.654], [-4.05555, 7.024419, -0.0], [-4.05555, 8.585401, 2.1308], [-4.05555, 7.024419, 4.2616], [-4.05555, 8.585401, 6.3924], [-4.05555, 7.024419, 8.5232], [-4.05555, 8.585401, 10.654], [2.7037, -0.0, -0.0], [2.7037, 1.560982, 2.1308], [2.7037, -0.0, 4.2616], [2.7037, 1.560982, 6.3924], [2.7037, -0.0, 8.5232], [2.7037, 1.560982, 10.654], [1.35185, 2.341473, -0.0], [1.35185, 3.902455, 2.1308], [1.35185, 2.341473, 4.2616], [1.35185, 3.902455, 6.3924], [1.35185, 2.341473, 8.5232], [1.35185, 3.902455, 10.654], [-0.0, 4.682946, -0.0], [0.0, 6.243928, 2.1308], [-0.0, 4.682946, 4.2616], [0.0, 6.243928, 6.3924], [-0.0, 4.682946, 8.5232], [0.0, 6.243928, 10.654], [-1.35185, 7.024419, -0.0], [-1.35185, 8.585401, 2.1308], [-1.35185, 7.024419, 4.2616], [-1.35185, 8.585401, 6.3924], [-1.35185, 7.024419, 8.5232], [-1.35185, 8.585401, 10.654], [5.4074, -0.0, -0.0], [5.4074, 1.560982, 2.1308], [5.4074, -0.0, 4.2616], [5.4074, 1.560982, 6.3924], [5.4074, -0.0, 8.5232], [5.4074, 1.560982, 10.654], [4.05555, 2.341473, -0.0], [4.05555, 3.902455, 2.1308], [4.05555, 2.341473, 4.2616], [4.05555, 3.902455, 6.3924], [4.05555, 2.341473, 8.5232], [4.05555, 3.902455, 10.654], [2.7037, 4.682946, -0.0], [2.7037, 6.243928, 2.1308], [2.7037, 4.682946, 4.2616], [2.7037, 6.243928, 6.3924], [2.7037, 4.682946, 8.5232], [2.7037, 6.243928, 10.654], [1.35185, 7.024419, -0.0], [1.35185, 8.585401, 2.1308], [1.35185, 7.024419, 4.2616], [1.35185, 8.585401, 6.3924], [1.35185, 7.024419, 8.5232], [1.35185, 8.585401, 10.654], [8.1111, -0.0, -0.0], [8.1111, 1.560982, 2.1308], [8.1111, -0.0, 4.2616], [8.1111, 1.560982, 6.3924], [8.1111, -0.0, 8.5232], [8.1111, 1.560982, 10.654], [6.75925, 2.341473, -0.0], [6.75925, 3.902455, 2.1308], [6.75925, 2.341473, 4.2616], [6.75925, 3.902455, 6.3924], [6.75925, 2.341473, 8.5232], [6.75925, 3.902455, 10.654], [5.4074, 4.682946, -0.0], [5.4074, 6.243928, 2.1308], [5.4074, 4.682946, 4.2616], [5.4074, 6.243928, 6.3924], [5.4074, 4.682946, 8.5232], [5.4074, 6.243928, 10.654], [4.05555, 7.024419, -0.0], [4.05555, 8.585401, 2.1308], [4.05555, 7.024419, 4.2616], [4.05555, 8.585401, 6.3924], [4.05555, 7.024419, 8.5232], [4.05555, 8.585401, 10.654]]}}, {"cell": "grain with one Sb", "site": "in place of one Ru, 12 neighbours at 2.71–2.76 Å and the next at 3.79", "energy_from_the_grain_eV": 0.0, "k_mesh": [5, 5, 5], "energy_eV": -566115.0221916375, "stress_GPa": [[-1.53, -0.0, -0.0], [-0.0, -1.53, -0.0], [-0.0, -0.0, -2.0518]], "total_site_moment_bohr_magnetons": 0.0, "start_made_by": "relaxation in the learned potential PET-OMat", "start_angstrom": {"symbols": ["Sb", "Ru", "Ru", "Ru", "Ru", "Ru", "Ru", "Ru", "Ru", "Ru", "Ru", "Ru", "Ru", "Ru", "Ru", "Ru", "Ru", "Ru", "Ru", "Ru", "Ru", "Ru", "Ru", "Ru", "Ru", "Ru", "Ru", "Ru", "Ru", "Ru", "Ru", "Ru", "Ru", "Ru", "Ru", "Ru", "Ru", "Ru", "Ru", "Ru", "Ru", "Ru", "Ru", "Ru", "Ru", "Ru", "Ru", "Ru", "Ru", "Ru", "Ru", "Ru", "Ru", "Ru", "Ru", "Ru", "Ru", "Ru", "Ru", "Ru", "Ru", "Ru", "Ru", "Ru", "Ru", "Ru", "Ru", "Ru", "Ru", "Ru", "Ru", "Ru", "Ru", "Ru", "Ru", "Ru", "Ru", "Ru", "Ru", "Ru", "Ru", "Ru", "Ru", "Ru", "Ru", "Ru", "Ru", "Ru", "Ru", "Ru", "Ru", "Ru", "Ru", "Ru", "Ru", "Ru"], "cell": [[10.8148, 0.0, 0.0], [-5.4074, 9.365892, 0.0], [0.0, 0.0, 12.7848]], "positions": [[0.000944, 0.003896, 0.004883], [0.000944, 1.598626, 2.193288], [0.000944, 0.003896, 4.261359], [0.000944, 1.56235, 6.397283], [0.000944, 0.003896, 8.533207], [0.000944, 1.598626, 10.601278], [-1.39264, 2.391894, 0.004883], [-1.352236, 3.909239, 2.14645], [-1.358519, 2.350706, 4.280651], [-1.35113, 3.910462, 6.397283], [-1.358519, 2.350706, 8.513915], [-1.352236, 3.909239, 10.648116], [-2.694527, 4.691593, 0.004883], [-2.70092, 6.245228, 2.14645], [-2.702897, 4.686761, 4.269264], [-2.699308, 6.245575, 6.397283], [-2.702897, 4.686761, 8.525302], [-2.70092, 6.245228, 10.648116], [-4.035181, 6.96891, 0.004883], [-4.02538, 8.572424, 2.193288], [-4.053791, 7.019054, 4.280651], [-4.056795, 8.590561, 6.397283], [-4.053791, 7.019054, 8.513915], [-4.02538, 8.572424, 10.601278], [2.765803, 0.016777, 0.004883], [2.704673, 1.564895, 2.142949], [2.713072, 0.007822, 4.280651], [2.706079, 1.565707, 6.397283], [2.713072, 0.007822, 8.513915], [2.704673, 1.564895, 10.651617], [1.394528, 2.391894, 0.004883], [1.354125, 3.909239, 2.14645], [1.360407, 2.350706, 4.280651], [1.353019, 3.910462, 6.397283], [1.360407, 2.350706, 8.513915], [1.354125, 3.909239, 10.648116], [0.000944, 4.68101, 0.004883], [0.000944, 6.247824, 2.135016], [0.000944, 4.690323, 4.268609], [0.000944, 6.247824, 6.397283], [0.000944, 4.690323, 8.525957], [0.000944, 6.247824, 10.65955], [-1.355957, 7.031232, 0.004883], [-1.34774, 8.589006, 2.14645], [-1.347891, 7.026575, 4.268609], [-1.347234, 8.587437, 6.397283], [-1.347891, 7.026575, 8.525957], [-1.34774, 8.589006, 10.648116], [5.408344, -0.005606, 0.004883], [5.408344, 1.566042, 2.139408], [5.408344, 0.004059, 4.269264], [5.408344, 1.566635, 6.397283], [5.408344, 0.004059, 8.525302], [5.408344, 1.566042, 10.655159], [4.055318, 2.34469, 0.004883], [4.057502, 3.90577, 2.139408], [4.055679, 2.344899, 4.267641], [4.058016, 3.905473, 6.397283], [4.055679, 2.344899, 8.526925], [4.057502, 3.90577, 10.655159], [2.696415, 4.691593, 0.004883], [2.702808, 6.245228, 2.14645], [2.704785, 4.686761, 4.269264], [2.701196, 6.245575, 6.397283], [2.704785, 4.686761, 8.525302], [2.702808, 6.245228, 10.648116], [1.357845, 7.031232, 0.004883], [1.349628, 8.589006, 2.14645], [1.349779, 7.026575, 4.268609], [1.349122, 8.587437, 6.397283], [1.349779, 7.026575, 8.525957], [1.349628, 8.589006, 10.648116], [8.050885, 0.016777, 0.004883], [8.112015, 1.564895, 2.142949], [8.103616, 0.007822, 4.280651], [8.110609, 1.565707, 6.397283], [8.103616, 0.007822, 8.513915], [8.112015, 1.564895, 10.651617], [6.76137, 2.34469, 0.004883], [6.759186, 3.90577, 2.139408], [6.76101, 2.344899, 4.267641], [6.758673, 3.905473, 6.397283], [6.76101, 2.344899, 8.526925], [6.759186, 3.90577, 10.655159], [5.408344, 4.688201, 0.004883], [5.408344, 6.24779, 2.142949], [5.408344, 4.687784, 4.267641], [5.408344, 6.246168, 6.397283], [5.408344, 4.687784, 8.526925], [5.408344, 6.24779, 10.651617], [4.037069, 6.96891, 0.004883], [4.027268, 8.572424, 2.193288], [4.055679, 7.019054, 4.280651], [4.058683, 8.590561, 6.397283], [4.055679, 7.019054, 8.513915], [4.027268, 8.572424, 10.601278]]}, "relaxed_by_dft_angstrom": {"symbols": ["Sb", "Ru", "Ru", "Ru", "Ru", "Ru", "Ru", "Ru", "Ru", "Ru", "Ru", "Ru", "Ru", "Ru", "Ru", "Ru", "Ru", "Ru", "Ru", "Ru", "Ru", "Ru", "Ru", "Ru", "Ru", "Ru", "Ru", "Ru", "Ru", "Ru", "Ru", "Ru", "Ru", "Ru", "Ru", "Ru", "Ru", "Ru", "Ru", "Ru", "Ru", "Ru", "Ru", "Ru", "Ru", "Ru", "Ru", "Ru", "Ru", "Ru", "Ru", "Ru", "Ru", "Ru", "Ru", "Ru", "Ru", "Ru", "Ru", "Ru", "Ru", "Ru", "Ru", "Ru", "Ru", "Ru", "Ru", "Ru", "Ru", "Ru", "Ru", "Ru", "Ru", "Ru", "Ru", "Ru", "Ru", "Ru", "Ru", "Ru", "Ru", "Ru", "Ru", "Ru", "Ru", "Ru", "Ru", "Ru", "Ru", "Ru", "Ru", "Ru", "Ru", "Ru", "Ru", "Ru"], "cell": [[10.8148, 0.0, 0.0], [-5.4074, 9.365892, 0.0], [0.0, 0.0, 12.7848]], "positions": [[0.000944, 0.003896, 0.004883], [0.000944, 1.599308, 2.196238], [0.000944, 0.003896, 4.267175], [0.000944, 1.565976, 6.397283], [0.000944, 0.003896, 8.527391], [0.000944, 1.599308, 10.598328], [-1.391764, 2.390936, 0.004883], [-1.35379, 3.907421, 2.145627], [-1.361274, 2.352317, 4.28009], [-1.352515, 3.910699, 6.397283], [-1.361274, 2.352317, 8.514476], [-1.35379, 3.907421, 10.648939], [-2.696568, 4.690415, 0.004883], [-2.703272, 6.244792, 2.145627], [-2.70332, 4.686517, 4.271112], [-2.699795, 6.244257, 6.397283], [-2.70332, 4.686517, 8.523454], [-2.703272, 6.244792, 10.648939], [-4.035573, 6.970148, 0.004883], [-4.024789, 8.572082, 2.196238], [-4.053774, 7.015863, 4.28009], [-4.053655, 8.588749, 6.397283], [-4.053774, 7.015863, 8.514476], [-4.024789, 8.572082, 10.598328], [2.764535, 0.016497, 0.004883], [2.706741, 1.566089, 2.142643], [2.715845, 0.009402, 4.28009], [2.705589, 1.565424, 6.397283], [2.715845, 0.009402, 8.514476], [2.706741, 1.566089, 10.651923], [1.393652, 2.390936, 0.004883], [1.355678, 3.907421, 2.145627], [1.363162, 2.352317, 4.28009], [1.354403, 3.910699, 6.397283], [1.363162, 2.352317, 8.514476], [1.355678, 3.907421, 10.648939], [0.000944, 4.677796, 0.004883], [0.000944, 6.247824, 2.134258], [0.000944, 4.689001, 4.265227], [0.000944, 6.247824, 6.397283], [0.000944, 4.689001, 8.529339], [0.000944, 6.247824, 10.660308], [-1.358741, 7.032839, 0.004883], [-1.348538, 8.59126, 2.145627], [-1.349037, 7.027236, 4.265227], [-1.346336, 8.588517, 6.397283], [-1.349037, 7.027236, 8.529339], [-1.348538, 8.59126, 10.648939], [5.408344, -0.003249, 0.004883], [5.408344, 1.56486, 2.138497], [5.408344, 0.004548, 4.271112], [5.408344, 1.567054, 6.397283], [5.408344, 0.004548, 8.523454], [5.408344, 1.56486, 10.656069], [4.051906, 2.342721, 0.004883], [4.056478, 3.90636, 2.138497], [4.054256, 2.344078, 4.265388], [4.058378, 3.905264, 6.397283], [4.054256, 2.344078, 8.529178], [4.056478, 3.90636, 10.656069], [2.698456, 4.690415, 0.004883], [2.70516, 6.244792, 2.145627], [2.705208, 4.686517, 4.271112], [2.701684, 6.244257, 6.397283], [2.705208, 4.686517, 8.523454], [2.70516, 6.244792, 10.648939], [1.360629, 7.032839, 0.004883], [1.350426, 8.59126, 2.145627], [1.350925, 7.027236, 4.265227], [1.348224, 8.588517, 6.397283], [1.350925, 7.027236, 8.529339], [1.350426, 8.59126, 10.648939], [8.052153, 0.016497, 0.004883], [8.109947, 1.566089, 2.142643], [8.100844, 0.009402, 4.28009], [8.111099, 1.565424, 6.397283], [8.100844, 0.009402, 8.514476], [8.109947, 1.566089, 10.651923], [6.764782, 2.342721, 0.004883], [6.76021, 3.90636, 2.138497], [6.762432, 2.344078, 4.265388], [6.75831, 3.905264, 6.397283], [6.762432, 2.344078, 8.529178], [6.76021, 3.90636, 10.656069], [5.408344, 4.69214, 0.004883], [5.408344, 6.245403, 2.142643], [5.408344, 4.689426, 4.265388], [5.408344, 6.246733, 6.397283], [5.408344, 4.689426, 8.529178], [5.408344, 6.245403, 10.651923], [4.037461, 6.970148, 0.004883], [4.026677, 8.572082, 2.196238], [4.055662, 7.015863, 4.28009], [4.055544, 8.588749, 6.397283], [4.055662, 7.015863, 8.514476], [4.026677, 8.572082, 10.598328]]}}, {"cell": "clean Σ7(21-30) tilt boundary", "k_mesh": [4, 5, 2], "energy_eV": -518367.3519199305, "stress_GPa": [[-1.9468, 0.0, -0.1943], [0.0, -1.3993, 0.0], [-0.1943, 0.0, 0.2941]], "total_site_moment_bohr_magnetons": 0.0, "start_made_by": "relaxation in the learned potential PET-OMat", "start_angstrom": {"symbols": ["Ru", "Ru", "Ru", "Ru", "Ru", "Ru", "Ru", "Ru", "Ru", "Ru", "Ru", "Ru", "Ru", "Ru", "Ru", "Ru", "Ru", "Ru", "Ru", "Ru", "Ru", "Ru", "Ru", "Ru", "Ru", "Ru", "Ru", "Ru", "Ru", "Ru", "Ru", "Ru", "Ru", "Ru", "Ru", "Ru", "Ru", "Ru", "Ru", "Ru", "Ru", "Ru", "Ru", "Ru", "Ru", "Ru", "Ru", "Ru", "Ru", "Ru", "Ru", "Ru", "Ru", "Ru", "Ru", "Ru", "Ru", "Ru", "Ru", "Ru", "Ru", "Ru", "Ru", "Ru", "Ru", "Ru", "Ru", "Ru", "Ru", "Ru", "Ru", "Ru", "Ru", "Ru", "Ru", "Ru", "Ru", "Ru", "Ru", "Ru", "Ru", "Ru", "Ru", "Ru", "Ru", "Ru", "Ru", "Ru"], "cell": [[8.5232, 0.0, 0.0], [0.0, 7.153318, 0.0], [1.70464, 0.0, 19.963102]], "positions": [[2.776011, 2.467743, 15.39918], [4.81435, 0.773659, 15.719902], [2.808859, 4.809463, 16.422258], [4.910156, 3.308868, 16.615351], [2.728512, 0.270566, 17.133561], [4.891483, 5.930057, 17.470215], [2.756211, 2.788362, 18.078582], [4.881137, 1.284975, 18.338855], [2.767071, 5.379304, 18.95498], [4.892705, 3.832356, 19.229319], [2.755168, 0.773532, 19.828741], [3.191268, 6.391709, 0.158224], [1.053731, 3.332886, 0.757645], [3.179365, 1.785938, 1.031984], [1.065299, 5.880266, 1.648109], [3.190225, 4.376879, 1.908382], [1.054953, 1.235184, 2.516749], [3.217925, 6.894676, 2.853404], [1.03628, 3.856374, 3.371614], [3.137577, 2.355778, 3.564706], [1.132086, 6.391582, 4.267062], [3.170425, 4.697498, 4.587784], [1.891945, 6.044402, 14.569336], [4.115206, 4.350318, 14.248614], [1.859097, 1.232805, 13.546257], [4.0194, 6.885527, 13.353165], [1.939445, 3.847225, 12.834955], [4.038073, 2.353398, 12.4983], [1.911745, 6.365021, 11.889934], [4.048419, 4.861634, 11.62966], [1.900885, 1.802645, 11.013536], [4.036851, 0.255697, 10.739197], [1.912788, 4.350191, 10.139775], [4.033648, 2.81505, 9.847189], [1.909585, 6.909545, 9.247768], [4.045551, 5.362597, 8.973429], [1.898017, 2.303607, 8.357304], [4.034691, 0.800221, 8.097031], [1.908363, 4.811843, 7.488664], [4.006992, 3.318017, 7.15201], [1.927036, 0.279715, 6.6338], [4.087339, 5.932437, 6.440707], [1.83123, 2.814923, 5.738351], [4.054491, 1.120839, 5.417629], [7.037611, 2.467743, 15.39918], [9.07595, 0.773659, 15.719902], [7.070459, 4.809463, 16.422258], [9.171756, 3.308868, 16.615351], [6.990112, 0.270566, 17.133561], [9.153083, 5.930057, 17.470215], [7.017811, 2.788362, 18.078582], [9.142737, 1.284975, 18.338855], [7.028671, 5.379304, 18.95498], [9.154305, 3.832356, 19.229319], [7.016768, 0.773532, 19.828741], [7.452868, 6.391709, 0.158224], [5.315331, 3.332886, 0.757645], [7.440965, 1.785938, 1.031984], [5.326899, 5.880266, 1.648109], [7.451825, 4.376879, 1.908382], [5.316553, 1.235184, 2.516749], [7.479525, 6.894676, 2.853404], [5.29788, 3.856374, 3.371614], [7.399177, 2.355778, 3.564706], [5.393686, 6.391582, 4.267062], [7.432025, 4.697498, 4.587784], [6.153545, 6.044402, 14.569336], [8.376806, 4.350318, 14.248614], [6.120697, 1.232805, 13.546257], [8.281, 6.885527, 13.353165], [6.201045, 3.847225, 12.834955], [8.299673, 2.353398, 12.4983], [6.173345, 6.365021, 11.889934], [8.310019, 4.861634, 11.62966], [6.162485, 1.802645, 11.013536], [8.298451, 0.255697, 10.739197], [6.174388, 4.350191, 10.139775], [8.295248, 2.81505, 9.847189], [6.171185, 6.909545, 9.247768], [8.307151, 5.362597, 8.973429], [6.159617, 2.303607, 8.357304], [8.296291, 0.800221, 8.097031], [6.169963, 4.811843, 7.488664], [8.268592, 3.318017, 7.15201], [6.188636, 0.279715, 6.6338], [8.348939, 5.932437, 6.440707], [6.09283, 2.814923, 5.738351], [8.316091, 1.120839, 5.417629]]}, "relaxed_by_dft_angstrom": {"symbols": ["Ru", "Ru", "Ru", "Ru", "Ru", "Ru", "Ru", "Ru", "Ru", "Ru", "Ru", "Ru", "Ru", "Ru", "Ru", "Ru", "Ru", "Ru", "Ru", "Ru", "Ru", "Ru", "Ru", "Ru", "Ru", "Ru", "Ru", "Ru", "Ru", "Ru", "Ru", "Ru", "Ru", "Ru", "Ru", "Ru", "Ru", "Ru", "Ru", "Ru", "Ru", "Ru", "Ru", "Ru", "Ru", "Ru", "Ru", "Ru", "Ru", "Ru", "Ru", "Ru", "Ru", "Ru", "Ru", "Ru", "Ru", "Ru", "Ru", "Ru", "Ru", "Ru", "Ru", "Ru", "Ru", "Ru", "Ru", "Ru", "Ru", "Ru", "Ru", "Ru", "Ru", "Ru", "Ru", "Ru", "Ru", "Ru", "Ru", "Ru", "Ru", "Ru", "Ru", "Ru", "Ru", "Ru", "Ru", "Ru"], "cell": [[8.5232, 0.0, 0.0], [0.0, 7.153318, 0.0], [1.70464, 0.0, 19.963102]], "positions": [[2.792939, 2.470579, 15.385663], [4.820038, 0.774963, 15.722525], [2.79721, 4.809615, 16.422747], [4.915034, 3.316141, 16.624051], [2.727698, 0.266132, 17.116726], [4.895806, 5.927528, 17.459346], [2.752251, 2.7919, 18.072593], [4.882865, 1.288611, 18.333454], [2.772863, 5.387952, 18.953972], [4.893718, 3.840813, 19.221853], [2.755332, 0.76991, 19.826138], [3.191104, 6.395331, 0.160826], [1.052719, 3.324428, 0.765111], [3.173573, 1.777289, 1.032992], [1.063571, 5.87663, 1.65351], [3.194185, 4.373341, 1.914371], [1.05063, 1.237713, 2.527618], [3.218738, 6.89911, 2.870238], [1.031402, 3.849101, 3.362913], [3.149226, 2.355627, 3.564217], [1.126398, 6.390279, 4.264439], [3.153497, 4.694662, 4.601301], [1.875017, 6.047238, 14.582852], [4.109518, 4.351622, 14.24599], [1.870746, 1.232956, 13.545768], [4.014522, 6.8928, 13.344464], [1.940258, 3.842791, 12.851789], [4.03375, 2.350869, 12.509169], [1.915705, 6.368559, 11.895922], [4.046691, 4.86527, 11.635061], [1.895093, 1.811293, 11.014543], [4.035839, 0.264154, 10.746662], [1.912624, 4.346569, 10.142377], [4.033812, 2.818672, 9.844587], [1.910598, 6.901087, 9.240302], [4.051343, 5.353948, 8.972421], [1.899745, 2.299971, 8.351903], [4.030731, 0.796682, 8.091042], [1.912686, 4.814372, 7.477795], [4.006178, 3.322451, 7.135175], [1.931914, 0.272442, 6.6425], [4.07569, 5.932286, 6.441196], [1.836918, 2.81362, 5.740974], [4.071419, 1.118003, 5.404112], [7.054539, 2.470579, 15.385663], [9.081638, 0.774963, 15.722525], [7.05881, 4.809615, 16.422747], [9.176634, 3.316141, 16.624051], [6.989298, 0.266132, 17.116726], [9.157406, 5.927528, 17.459346], [7.013851, 2.7919, 18.072593], [9.144465, 1.288611, 18.333454], [7.034463, 5.387952, 18.953972], [9.155318, 3.840813, 19.221853], [7.016932, 0.76991, 19.826138], [7.452704, 6.395331, 0.160826], [5.314319, 3.324428, 0.765111], [7.435173, 1.777289, 1.032992], [5.325171, 5.87663, 1.65351], [7.455785, 4.373341, 1.914371], [5.31223, 1.237713, 2.527618], [7.480338, 6.89911, 2.870238], [5.293002, 3.849101, 3.362913], [7.410826, 2.355627, 3.564217], [5.387998, 6.390279, 4.264439], [7.415097, 4.694662, 4.601301], [6.136617, 6.047238, 14.582852], [8.371118, 4.351622, 14.24599], [6.132346, 1.232956, 13.545768], [8.276122, 6.8928, 13.344464], [6.201858, 3.842791, 12.851789], [8.29535, 2.350869, 12.509169], [6.177305, 6.368559, 11.895922], [8.308291, 4.86527, 11.635061], [6.156693, 1.811293, 11.014543], [8.297439, 0.264154, 10.746662], [6.174224, 4.346569, 10.142377], [8.295412, 2.818672, 9.844587], [6.172198, 6.901087, 9.240302], [8.312943, 5.353948, 8.972421], [6.161345, 2.299971, 8.351903], [8.292331, 0.796682, 8.091042], [6.174286, 4.814372, 7.477795], [8.267778, 3.322451, 7.135175], [6.193514, 0.272442, 6.6425], [8.33729, 5.932286, 6.441196], [6.098518, 2.81362, 5.740974], [8.333019, 1.118003, 5.404112]]}}, {"cell": "Σ7(21-30) tilt boundary with one Sb", "site": "in place of one Ru, 0.1 Å from site 2, 10 neighbours at 2.61–2.89 Å and the next at 3.58", "energy_from_the_grain_eV": -1.065, "k_mesh": [4, 5, 2], "energy_eV": -518976.0136135605, "stress_GPa": [[-3.449, -0.0428, 0.1255], [-0.0428, -2.5958, 0.201], [0.1255, 0.201, -1.5805]], "total_site_moment_bohr_magnetons": 0.0, "start_made_by": "relaxation in the learned potential PET-OMat", "start_angstrom": {"symbols": ["Ru", "Ru", "Ru", "Ru", "Ru", "Ru", "Ru", "Ru", "Ru", "Ru", "Ru", "Ru", "Ru", "Ru", "Ru", "Ru", "Ru", "Ru", "Ru", "Ru", "Ru", "Ru", "Ru", "Ru", "Ru", "Ru", "Ru", "Ru", "Ru", "Ru", "Ru", "Ru", "Ru", "Ru", "Ru", "Ru", "Ru", "Ru", "Ru", "Ru", "Ru", "Ru", "Sb", "Ru", "Ru", "Ru", "Ru", "Ru", "Ru", "Ru", "Ru", "Ru", "Ru", "Ru", "Ru", "Ru", "Ru", "Ru", "Ru", "Ru", "Ru", "Ru", "Ru", "Ru", "Ru", "Ru", "Ru", "Ru", "Ru", "Ru", "Ru", "Ru", "Ru", "Ru", "Ru", "Ru", "Ru", "Ru", "Ru", "Ru", "Ru", "Ru", "Ru", "Ru", "Ru", "Ru", "Ru", "Ru"], "cell": [[8.5232, 0.0, 0.0], [0.0, 7.153318, 0.0], [1.70464, 0.0, 19.963102]], "positions": [[2.800909, 2.480974, 15.383039], [4.823261, 0.790396, 15.724709], [2.810376, 4.819558, 16.425996], [4.924599, 3.328648, 16.621234], [2.735513, 0.280086, 17.115039], [4.906944, 5.942803, 17.454367], [2.761635, 2.806445, 18.063833], [4.892996, 1.305094, 18.327835], [2.782918, 5.405968, 18.945889], [4.905588, 3.857633, 19.211479], [2.767899, 0.789054, 19.818116], [3.201672, 6.416098, 0.151776], [1.063681, 3.342474, 0.743674], [3.189326, 1.798021, 1.022651], [1.072658, 5.89813, 1.636803], [3.206436, 4.394068, 1.891], [1.066316, 1.256428, 2.505312], [3.224028, 6.919017, 2.871437], [1.029098, 3.884514, 3.302229], [3.213627, 2.377483, 3.540449], [1.106195, 6.416008, 4.253921], [3.179442, 4.803153, 4.571659], [1.863463, 6.043948, 14.598718], [4.1088, 4.355298, 14.25374], [1.869145, 1.222066, 13.55748], [4.006541, 6.887311, 13.361284], [1.93571, 3.833835, 12.874441], [4.02748, 2.341775, 12.533742], [1.90965, 6.358944, 11.917362], [4.039783, 4.853505, 11.654788], [1.888153, 1.809888, 11.027252], [4.028892, 0.254324, 10.767669], [1.905309, 4.328436, 10.164207], [4.033666, 2.805489, 9.869709], [1.901164, 6.869403, 9.262462], [4.054853, 5.342601, 9.006585], [1.895941, 2.261613, 8.430133], [4.021813, 0.775764, 8.10266], [1.913156, 4.868495, 7.531044], [4.022217, 3.314603, 7.170964], [1.912645, 0.211784, 6.656512], [4.101067, 5.90046, 6.469999], [1.753527, 2.773935, 5.701167], [4.088204, 1.078943, 5.377939], [7.062068, 2.479363, 15.385181], [9.086354, 0.790386, 15.724842], [7.071093, 4.818645, 16.426148], [9.186122, 3.328498, 16.620192], [6.99724, 0.279491, 17.112995], [9.167921, 5.942337, 17.452182], [7.023268, 2.80498, 18.065041], [9.154334, 1.304577, 18.32848], [7.04419, 5.405216, 18.947593], [9.164942, 3.857254, 19.210202], [7.027019, 0.786099, 19.816215], [7.46194, 6.413767, 0.150065], [5.326917, 3.339927, 0.752672], [7.446837, 1.795594, 1.020572], [5.335435, 5.896973, 1.643034], [7.458739, 4.392851, 1.890097], [5.335068, 1.247889, 2.507627], [7.486946, 6.919041, 2.855103], [5.309277, 3.875722, 3.349585], [7.414835, 2.374234, 3.556699], [5.402574, 6.406171, 4.266033], [7.418519, 4.709626, 4.583477], [6.124729, 6.045481, 14.600051], [8.369814, 4.354742, 14.254242], [6.129609, 1.22429, 13.558694], [8.268726, 6.886758, 13.362655], [6.197704, 3.832979, 12.873451], [8.290584, 2.341305, 12.534624], [6.170809, 6.357665, 11.919274], [8.302967, 4.853871, 11.654482], [6.14894, 1.801034, 11.037115], [8.289838, 0.254612, 10.772622], [6.166194, 4.332092, 10.173945], [8.282128, 2.802117, 9.870011], [6.163798, 6.892407, 9.268926], [8.297023, 5.342191, 9.002641], [6.143738, 2.274056, 8.379878], [8.284304, 0.779479, 8.114972], [6.162732, 4.805353, 7.514605], [8.218203, 3.322195, 7.192768], [6.174547, 0.245369, 6.6811], [8.312979, 5.899597, 6.463694], [6.09128, 2.817313, 5.745115], [8.230309, 1.065351, 5.424444]]}, "relaxed_by_dft_angstrom": {"symbols": ["Ru", "Ru", "Ru", "Ru", "Ru", "Ru", "Ru", "Ru", "Ru", "Ru", "Ru", "Ru", "Ru", "Ru", "Ru", "Ru", "Ru", "Ru", "Ru", "Ru", "Ru", "Ru", "Ru", "Ru", "Ru", "Ru", "Ru", "Ru", "Ru", "Ru", "Ru", "Ru", "Ru", "Ru", "Ru", "Ru", "Ru", "Ru", "Ru", "Ru", "Ru", "Ru", "Sb", "Ru", "Ru", "Ru", "Ru", "Ru", "Ru", "Ru", "Ru", "Ru", "Ru", "Ru", "Ru", "Ru", "Ru", "Ru", "Ru", "Ru", "Ru", "Ru", "Ru", "Ru", "Ru", "Ru", "Ru", "Ru", "Ru", "Ru", "Ru", "Ru", "Ru", "Ru", "Ru", "Ru", "Ru", "Ru", "Ru", "Ru", "Ru", "Ru", "Ru", "Ru", "Ru", "Ru", "Ru", "Ru"], "cell": [[8.5232, 0.0, 0.0], [0.0, 7.153318, 0.0], [1.70464, 0.0, 19.963102]], "positions": [[2.801264, 2.476636, 15.384479], [4.827802, 0.788697, 15.725475], [2.814963, 4.816512, 16.426933], [4.926956, 3.325518, 16.617863], [2.737926, 0.274104, 17.109631], [4.910088, 5.939801, 17.450609], [2.76685, 2.802465, 18.063197], [4.8968, 1.300357, 18.323098], [2.788984, 5.405178, 18.944879], [4.909137, 3.855161, 19.21058], [2.772288, 0.786751, 19.820098], [3.209548, 6.410945, 0.150001], [1.070996, 3.334618, 0.741903], [3.19812, 1.795165, 1.01901], [1.077952, 5.887041, 1.634241], [3.213744, 4.394351, 1.895642], [1.077979, 1.244651, 2.480538], [3.226023, 6.910097, 2.860477], [1.036654, 3.871447, 3.306922], [3.206713, 2.368104, 3.529036], [1.114021, 6.410432, 4.254812], [3.191705, 4.7868, 4.582182], [1.865084, 6.044129, 14.596931], [4.107943, 4.359517, 14.255095], [1.860708, 1.22492, 13.556803], [4.006118, 6.889605, 13.364126], [1.934149, 3.83642, 12.87452], [4.024816, 2.34641, 12.541173], [1.906613, 6.363199, 11.918361], [4.033736, 4.859663, 11.655578], [1.88264, 1.813209, 11.031166], [4.025416, 0.259608, 10.769341], [1.902086, 4.330762, 10.159017], [4.027372, 2.805049, 9.872285], [1.89941, 6.880874, 9.255227], [4.045818, 5.356984, 9.006115], [1.881662, 2.271592, 8.435272], [4.021611, 0.784883, 8.109051], [1.912251, 4.862734, 7.527711], [4.028478, 3.314817, 7.185941], [1.900234, 0.230142, 6.644423], [4.095367, 5.91594, 6.467767], [1.734382, 2.764148, 5.697941], [4.074571, 1.097142, 5.387218], [7.062388, 2.478399, 15.386183], [9.088494, 0.790445, 15.724123], [7.075779, 4.818233, 16.427757], [9.187513, 3.324948, 16.617651], [7.002796, 0.276106, 17.112623], [9.171801, 5.938464, 17.448405], [7.027382, 2.801572, 18.066391], [9.159491, 1.300446, 18.325227], [7.050565, 5.403211, 18.947185], [9.170457, 3.851773, 19.208302], [7.030269, 0.781108, 19.813416], [7.469819, 6.408705, 0.150392], [5.332982, 3.336535, 0.750588], [7.449964, 1.792345, 1.015265], [5.342134, 5.890899, 1.643809], [7.464268, 4.386024, 1.887518], [5.34035, 1.241718, 2.499018], [7.489102, 6.913728, 2.85003], [5.321517, 3.867807, 3.34838], [7.425556, 2.358804, 3.550057], [5.402649, 6.41116, 4.268428], [7.442916, 4.710893, 4.568496], [6.127144, 6.043261, 14.597995], [8.370253, 4.357463, 14.254392], [6.125978, 1.225159, 13.56064], [8.268843, 6.886944, 13.363455], [6.194817, 3.836731, 12.876052], [8.285964, 2.347471, 12.536823], [6.168683, 6.358812, 11.917768], [8.30018, 4.859075, 11.65404], [6.142665, 1.806065, 11.044963], [8.287811, 0.262371, 10.775434], [6.161533, 4.337013, 10.172954], [8.276191, 2.803834, 9.87556], [6.160132, 6.899647, 9.273268], [8.297648, 5.349104, 9.000859], [6.129937, 2.276889, 8.388422], [8.282844, 0.783905, 8.120734], [6.150599, 4.812033, 7.532172], [8.207165, 3.333391, 7.209991], [6.160648, 0.254889, 6.687275], [8.309563, 5.893256, 6.467398], [6.0929, 2.84518, 5.74865], [8.192222, 1.050977, 5.424893]]}}, {"cell": "Σ7(21-30) tilt boundary with one Sb", "site": "in place of one Ru, 0.2 Å from site 3, 9 neighbours at 2.49–2.80 Å and the next at 3.24", "energy_from_the_grain_eV": -0.569, "k_mesh": [4, 5, 2], "energy_eV": -518975.48965610727, "stress_GPa": [[-3.5855, 0.1235, -0.4194], [0.1235, -2.6414, 0.1806], [-0.4194, 0.1806, -2.2464]], "total_site_moment_bohr_magnetons": 0.0, "start_made_by": "relaxation in the learned potential PET-OMat", "start_angstrom": {"symbols": ["Ru", "Ru", "Ru", "Ru", "Ru", "Ru", "Ru", "Ru", "Ru", "Ru", "Ru", "Ru", "Ru", "Ru", "Ru", "Ru", "Ru", "Ru", "Ru", "Ru", "Ru", "Ru", "Ru", "Ru", "Ru", "Ru", "Ru", "Ru", "Ru", "Ru", "Ru", "Ru", "Ru", "Ru", "Ru", "Ru", "Ru", "Ru", "Ru", "Ru", "Ru", "Ru", "Ru", "Ru", "Ru", "Ru", "Ru", "Ru", "Ru", "Ru", "Ru", "Ru", "Ru", "Ru", "Ru", "Ru", "Ru", "Ru", "Ru", "Ru", "Ru", "Ru", "Ru", "Ru", "Ru", "Sb", "Ru", "Ru", "Ru", "Ru", "Ru", "Ru", "Ru", "Ru", "Ru", "Ru", "Ru", "Ru", "Ru", "Ru", "Ru", "Ru", "Ru", "Ru", "Ru", "Ru", "Ru", "Ru"], "cell": [[8.5232, 0.0, 0.0], [0.0, 7.153318, 0.0], [1.70464, 0.0, 19.963102]], "positions": [[2.789533, 2.478348, 15.384768], [4.811056, 0.784575, 15.716515], [2.789752, 4.807932, 16.423371], [4.907293, 3.317152, 16.619729], [2.717034, 0.269826, 17.104525], [4.885646, 5.932662, 17.441559], [2.739485, 2.792062, 18.063318], [4.868917, 1.289862, 18.32199], [2.759045, 5.396031, 18.93945], [4.877051, 3.848272, 19.203033], [2.74165, 0.770234, 19.808266], [3.173375, 6.393827, 0.15194], [1.042043, 3.329724, 0.746143], [3.15398, 1.788148, 1.008765], [1.043292, 5.873528, 1.63997], [3.164489, 4.370105, 1.894561], [1.041497, 1.256585, 2.497369], [3.190221, 6.912766, 2.818052], [1.03711, 3.843061, 3.359891], [3.1294, 2.343629, 3.583222], [1.156514, 6.442605, 4.247403], [3.149851, 4.708184, 4.590785], [1.877686, 6.052324, 14.595954], [4.117551, 4.356532, 14.261056], [1.881856, 1.227668, 13.556114], [4.021761, 6.889608, 13.35978], [1.952021, 3.839565, 12.87835], [4.044904, 2.349359, 12.534032], [1.929543, 6.363071, 11.916636], [4.060841, 4.858969, 11.658935], [1.911151, 1.808558, 11.039729], [4.052573, 0.260623, 10.771957], [1.934135, 4.339175, 10.175174], [4.053263, 2.813347, 9.871307], [1.929286, 6.897389, 9.272021], [4.066072, 5.355026, 9.006671], [1.929607, 2.290523, 8.384411], [4.051314, 0.789064, 8.124419], [1.951225, 4.802908, 7.527203], [4.03924, 3.320737, 7.163408], [1.959423, 0.275696, 6.672286], [4.089564, 5.929098, 6.452896], [1.855013, 2.825298, 5.779594], [4.058648, 1.150554, 5.451398], [7.051367, 2.477661, 15.383632], [9.075047, 0.784897, 15.717115], [7.050968, 4.807313, 16.422764], [9.170367, 3.318286, 16.619584], [6.977354, 0.269696, 17.101356], [9.147316, 5.932967, 17.437859], [7.000184, 2.790872, 18.059791], [9.130882, 1.290065, 18.31855], [7.017725, 5.394873, 18.936294], [9.141208, 3.844867, 19.211577], [6.996837, 0.771168, 19.804782], [7.434449, 6.394566, 0.144044], [5.287919, 3.331748, 0.735184], [7.418644, 1.786547, 1.001903], [5.299223, 5.86512, 1.641744], [7.436786, 4.355362, 1.842039], [5.277228, 1.255553, 2.480014], [7.455317, 6.966712, 2.784518], [5.228563, 3.826978, 3.315188], [7.379561, 2.282736, 3.564851], [5.297054, 6.458567, 4.230925], [7.356891, 4.836501, 4.569073], [6.138035, 6.052816, 14.595738], [8.378333, 4.357642, 14.262605], [6.141327, 1.228039, 13.555315], [8.283259, 6.889673, 13.36094], [6.212859, 3.839338, 12.875924], [8.307232, 2.349321, 12.537828], [6.190459, 6.362981, 11.916909], [8.323457, 4.85928, 11.663128], [6.171699, 1.80891, 11.040201], [8.312727, 0.26268, 10.776354], [6.188396, 4.340656, 10.173914], [8.313298, 2.812608, 9.87564], [6.190184, 6.892359, 9.266618], [8.331767, 5.342202, 9.022082], [6.179832, 2.286705, 8.379854], [8.310482, 0.791636, 8.12279], [6.185061, 4.805912, 7.544221], [8.304119, 3.321957, 7.225055], [6.196969, 0.270547, 6.66601], [8.398906, 5.947723, 6.529575], [6.160843, 2.760709, 5.75325], [8.363854, 1.132404, 5.450915]]}, "relaxed_by_dft_angstrom": {"symbols": ["Ru", "Ru", "Ru", "Ru", "Ru", "Ru", "Ru", "Ru", "Ru", "Ru", "Ru", "Ru", "Ru", "Ru", "Ru", "Ru", "Ru", "Ru", "Ru", "Ru", "Ru", "Ru", "Ru", "Ru", "Ru", "Ru", "Ru", "Ru", "Ru", "Ru", "Ru", "Ru", "Ru", "Ru", "Ru", "Ru", "Ru", "Ru", "Ru", "Ru", "Ru", "Ru", "Ru", "Ru", "Ru", "Ru", "Ru", "Ru", "Ru", "Ru", "Ru", "Ru", "Ru", "Ru", "Ru", "Ru", "Ru", "Ru", "Ru", "Ru", "Ru", "Ru", "Ru", "Ru", "Ru", "Sb", "Ru", "Ru", "Ru", "Ru", "Ru", "Ru", "Ru", "Ru", "Ru", "Ru", "Ru", "Ru", "Ru", "Ru", "Ru", "Ru", "Ru", "Ru", "Ru", "Ru", "Ru", "Ru"], "cell": [[8.5232, 0.0, 0.0], [0.0, 7.153318, 0.0], [1.70464, 0.0, 19.963102]], "positions": [[2.792904, 2.477365, 15.384718], [4.814498, 0.788823, 15.716776], [2.804828, 4.810423, 16.423904], [4.914817, 3.318208, 16.613724], [2.724991, 0.274177, 17.103748], [4.895368, 5.937079, 17.437765], [2.749773, 2.794101, 18.063544], [4.88101, 1.295335, 18.318837], [2.770664, 5.401002, 18.936798], [4.889889, 3.852326, 19.200281], [2.755907, 0.771252, 19.807433], [3.187527, 6.399458, 0.147844], [1.054223, 3.334855, 0.738651], [3.162314, 1.796318, 1.009955], [1.065188, 5.877034, 1.632722], [3.178594, 4.377971, 1.877198], [1.053835, 1.255726, 2.499583], [3.206386, 6.921211, 2.824096], [1.071989, 3.832461, 3.352359], [3.163712, 2.354526, 3.58487], [1.153761, 6.440131, 4.244829], [3.161682, 4.714552, 4.58802], [1.866642, 6.044492, 14.600938], [4.113022, 4.356358, 14.258143], [1.877442, 1.219701, 13.557857], [4.013381, 6.883142, 13.363168], [1.941757, 3.835599, 12.88244], [4.033823, 2.346915, 12.539234], [1.917662, 6.358057, 11.917794], [4.048282, 4.856117, 11.660199], [1.893665, 1.803614, 11.044965], [4.044168, 0.258089, 10.776278], [1.921535, 4.334192, 10.175818], [4.038941, 2.807732, 9.872706], [1.918705, 6.889883, 9.279865], [4.049554, 5.348061, 9.014425], [1.915511, 2.285251, 8.389306], [4.035705, 0.782973, 8.129781], [1.931353, 4.794871, 7.535987], [4.024244, 3.315972, 7.168141], [1.942723, 0.259802, 6.68214], [4.088034, 5.908519, 6.463527], [1.847226, 2.821231, 5.776898], [4.019339, 1.125853, 5.47129], [7.056071, 2.477156, 15.38087], [9.081535, 0.79437, 15.716443], [7.058528, 4.809643, 16.422218], [9.178459, 3.321693, 16.61479], [6.986702, 0.273813, 17.095535], [9.157112, 5.93655, 17.422085], [7.009646, 2.79375, 18.058533], [9.142358, 1.296738, 18.317906], [7.032604, 5.400813, 18.93083], [9.153118, 3.851421, 19.206442], [7.008237, 0.777035, 19.800592], [7.449678, 6.397502, 0.139022], [5.30445, 3.337991, 0.731878], [7.432994, 1.794934, 0.9966], [5.304945, 5.869308, 1.634766], [7.451616, 4.357997, 1.831343], [5.300046, 1.26151, 2.460513], [7.463164, 6.96597, 2.758767], [5.239359, 3.846983, 3.322742], [7.382252, 2.281544, 3.57136], [5.313973, 6.478677, 4.234361], [7.394969, 4.835539, 4.534898], [6.131129, 6.047774, 14.597468], [8.37515, 4.360261, 14.260775], [6.130144, 1.223404, 13.556099], [8.273627, 6.888779, 13.364512], [6.20423, 3.835465, 12.8824], [8.297288, 2.344814, 12.552445], [6.180853, 6.358232, 11.91877], [8.309488, 4.857568, 11.666769], [6.159448, 1.804845, 11.044005], [8.30247, 0.257891, 10.779773], [6.174809, 4.336229, 10.175021], [8.300743, 2.811014, 9.877852], [6.175803, 6.887381, 9.268975], [8.315741, 5.340161, 9.021461], [6.16349, 2.285147, 8.378594], [8.290732, 0.793522, 8.124893], [6.165293, 4.796304, 7.56517], [8.293094, 3.31539, 7.251983], [6.177081, 0.268836, 6.66576], [8.377922, 5.952295, 6.531151], [6.152075, 2.772265, 5.74004], [8.359901, 1.144094, 5.460642]]}}, {"cell": "Σ7(21-30) tilt boundary with one Sb", "site": "in place of one Ru, 0.1 Å from site 1, 10 neighbours at 2.52–2.73 Å and the next at 3.57", "energy_from_the_grain_eV": -0.377, "k_mesh": [4, 5, 2], "energy_eV": -518975.3370959561, "stress_GPa": [[-3.6658, 0.0669, -0.4254], [0.0669, -3.026, -0.1629], [-0.4254, -0.1629, -1.2238]], "total_site_moment_bohr_magnetons": 0.0, "start_made_by": "relaxation in the learned potential PET-OMat", "start_angstrom": {"symbols": ["Ru", "Ru", "Sb", "Ru", "Ru", "Ru", "Ru", "Ru", "Ru", "Ru", "Ru", "Ru", "Ru", "Ru", "Ru", "Ru", "Ru", "Ru", "Ru", "Ru", "Ru", "Ru", "Ru", "Ru", "Ru", "Ru", "Ru", "Ru", "Ru", "Ru", "Ru", "Ru", "Ru", "Ru", "Ru", "Ru", "Ru", "Ru", "Ru", "Ru", "Ru", "Ru", "Ru", "Ru", "Ru", "Ru", "Ru", "Ru", "Ru", "Ru", "Ru", "Ru", "Ru", "Ru", "Ru", "Ru", "Ru", "Ru", "Ru", "Ru", "Ru", "Ru", "Ru", "Ru", "Ru", "Ru", "Ru", "Ru", "Ru", "Ru", "Ru", "Ru", "Ru", "Ru", "Ru", "Ru", "Ru", "Ru", "Ru", "Ru", "Ru", "Ru", "Ru", "Ru", "Ru", "Ru", "Ru", "Ru"], "cell": [[8.5232, 0.0, 0.0], [0.0, 7.153318, 0.0], [1.70464, 0.0, 19.963102]], "positions": [[2.815569, 2.392965, 15.309893], [4.847943, 0.776198, 15.742222], [2.843732, 4.831389, 16.474181], [4.993387, 3.287985, 16.649375], [2.735941, 0.336626, 17.107987], [4.971501, 5.957238, 17.509305], [2.770947, 2.760032, 18.131668], [4.910925, 1.30194, 18.357562], [2.781108, 5.393501, 19.047301], [4.919186, 3.849257, 19.237228], [2.769696, 0.773269, 19.833515], [3.214804, 6.400539, 0.189315], [1.068154, 3.331818, 0.77729], [3.187853, 1.780675, 1.052941], [1.076573, 5.886568, 1.668826], [3.208842, 4.377764, 1.932399], [1.062198, 1.239828, 2.551003], [3.229597, 6.903722, 2.893046], [1.03951, 3.853622, 3.377929], [3.155942, 2.360931, 3.575743], [1.133664, 6.389868, 4.281447], [3.15851, 4.693931, 4.613495], [1.815775, 6.091976, 14.5579], [4.116149, 4.322316, 14.211967], [1.839018, 1.227975, 13.518477], [4.002903, 6.884455, 13.35065], [1.920171, 3.844532, 12.841422], [4.011258, 2.343353, 12.494752], [1.898419, 6.368396, 11.892084], [4.027543, 4.863405, 11.623941], [1.876991, 1.812599, 11.003689], [4.019097, 0.263081, 10.747399], [1.897861, 4.348895, 10.136075], [4.018273, 2.820773, 9.837853], [1.897168, 6.902868, 9.236233], [4.03743, 5.353885, 8.968339], [1.887405, 2.302719, 8.347951], [4.01904, 0.800233, 8.09233], [1.903081, 4.816629, 7.475288], [3.997, 3.324133, 7.134288], [1.925134, 0.276201, 6.645009], [4.066933, 5.937205, 6.446262], [1.831788, 2.813358, 5.74303], [4.068675, 1.117868, 5.410956], [7.059513, 2.467927, 15.378097], [9.051957, 0.776821, 15.728234], [7.072936, 4.812481, 16.424579], [9.167547, 3.297987, 16.612598], [7.010317, 0.285884, 17.137068], [9.138163, 5.950874, 17.472277], [7.045381, 2.798389, 18.099667], [9.148859, 1.299294, 18.352069], [7.059226, 5.38926, 18.984614], [9.166105, 3.848041, 19.23342], [7.03402, 0.777817, 19.85073], [7.459134, 6.405908, 0.186758], [5.329773, 3.331532, 0.777634], [7.449466, 1.782581, 1.050739], [5.339163, 5.882627, 1.674147], [7.466945, 4.377168, 1.929986], [5.323811, 1.24165, 2.550349], [7.491421, 6.903771, 2.890409], [5.301886, 3.852018, 3.375934], [7.420472, 2.361629, 3.575097], [5.39572, 6.39134, 4.280424], [7.419543, 4.694634, 4.613146], [6.128709, 6.045477, 14.581419], [8.335703, 4.3518, 14.223635], [6.113805, 1.236385, 13.543295], [8.242742, 6.901409, 13.329599], [6.181626, 3.840788, 12.826669], [8.272738, 2.35395, 12.494797], [6.157237, 6.368839, 11.887803], [8.289345, 4.867315, 11.624292], [6.138193, 1.810897, 11.005314], [8.279473, 0.264822, 10.739261], [6.157863, 4.348677, 10.135113], [8.279795, 2.822029, 9.838192], [6.156697, 6.901909, 9.236989], [8.299671, 5.355754, 8.968433], [6.149115, 2.302626, 8.349361], [8.280538, 0.800731, 8.091484], [6.164745, 4.81656, 7.473486], [8.25808, 3.324112, 7.13365], [6.186392, 0.275583, 6.645413], [8.328669, 5.93705, 6.446983], [6.093525, 2.813201, 5.742555], [8.330196, 1.1173, 5.41035]]}, "relaxed_by_dft_angstrom": {"symbols": ["Ru", "Ru", "Sb", "Ru", "Ru", "Ru", "Ru", "Ru", "Ru", "Ru", "Ru", "Ru", "Ru", "Ru", "Ru", "Ru", "Ru", "Ru", "Ru", "Ru", "Ru", "Ru", "Ru", "Ru", "Ru", "Ru", "Ru", "Ru", "Ru", "Ru", "Ru", "Ru", "Ru", "Ru", "Ru", "Ru", "Ru", "Ru", "Ru", "Ru", "Ru", "Ru", "Ru", "Ru", "Ru", "Ru", "Ru", "Ru", "Ru", "Ru", "Ru", "Ru", "Ru", "Ru", "Ru", "Ru", "Ru", "Ru", "Ru", "Ru", "Ru", "Ru", "Ru", "Ru", "Ru", "Ru", "Ru", "Ru", "Ru", "Ru", "Ru", "Ru", "Ru", "Ru", "Ru", "Ru", "Ru", "Ru", "Ru", "Ru", "Ru", "Ru", "Ru", "Ru", "Ru", "Ru", "Ru", "Ru"], "cell": [[8.5232, 0.0, 0.0], [0.0, 7.153318, 0.0], [1.70464, 0.0, 19.963102]], "positions": [[2.805921, 2.411684, 15.306352], [4.838926, 0.777042, 15.736249], [2.85139, 4.829875, 16.494873], [4.991208, 3.297493, 16.65358], [2.727881, 0.332956, 17.114567], [4.972167, 5.96264, 17.517088], [2.764475, 2.755884, 18.132061], [4.899247, 1.303856, 18.347699], [2.776278, 5.393756, 19.057166], [4.916928, 3.847418, 19.241302], [2.76407, 0.773266, 19.833627], [3.208683, 6.402781, 0.193659], [1.063791, 3.339316, 0.770652], [3.179542, 1.783822, 1.053684], [1.072096, 5.885619, 1.672979], [3.205034, 4.380957, 1.929546], [1.057109, 1.240923, 2.562442], [3.225449, 6.902553, 2.895263], [1.038977, 3.851062, 3.378655], [3.159213, 2.36262, 3.574165], [1.131785, 6.388013, 4.282036], [3.159069, 4.695647, 4.609437], [1.838215, 6.105253, 14.57165], [4.110427, 4.315788, 14.213399], [1.841928, 1.225274, 13.515759], [4.010044, 6.87759, 13.351121], [1.924387, 3.841971, 12.835835], [4.019881, 2.336432, 12.490243], [1.90695, 6.362579, 11.89001], [4.03639, 4.855753, 11.620409], [1.882345, 1.807324, 10.999784], [4.025126, 0.257962, 10.743419], [1.90599, 4.344378, 10.137699], [4.022362, 2.816144, 9.833251], [1.899424, 6.902092, 9.23711], [4.041062, 5.351324, 8.969914], [1.890599, 2.296727, 8.346221], [4.023407, 0.796756, 8.093784], [1.905039, 4.812113, 7.471895], [4.001051, 3.319106, 7.134671], [1.926232, 0.271669, 6.646183], [4.07204, 5.932394, 6.446885], [1.83339, 2.810435, 5.741795], [4.063738, 1.116279, 5.414691], [7.039416, 2.47657, 15.381335], [9.060593, 0.792833, 15.722402], [7.0703, 4.834793, 16.416868], [9.144021, 3.314651, 16.618162], [7.006695, 0.295468, 17.126984], [9.121853, 5.953652, 17.474366], [7.042278, 2.804151, 18.112188], [9.14815, 1.30175, 18.343341], [7.053996, 5.3904, 18.992396], [9.153427, 3.847499, 19.235886], [7.029909, 0.781742, 19.846344], [7.452697, 6.406806, 0.194241], [5.326012, 3.330617, 0.777896], [7.447775, 1.785048, 1.050523], [5.3334, 5.883217, 1.678595], [7.465325, 4.382615, 1.92853], [5.319147, 1.242341, 2.546393], [7.487449, 6.90192, 2.89223], [5.300599, 3.854496, 3.376724], [7.415882, 2.362419, 3.573286], [5.392427, 6.392925, 4.278903], [7.422377, 4.695835, 4.607256], [6.135445, 6.047403, 14.571387], [8.352209, 4.356742, 14.219766], [6.117906, 1.236869, 13.540165], [8.249966, 6.88978, 13.333822], [6.183623, 3.841587, 12.834674], [8.280487, 2.349966, 12.490387], [6.163884, 6.364388, 11.879653], [8.296607, 4.861223, 11.62142], [6.141664, 1.806373, 11.002612], [8.283714, 0.261791, 10.739206], [6.164965, 4.345621, 10.134169], [8.283044, 2.817438, 9.83501], [6.160779, 6.898583, 9.235505], [8.305719, 5.352768, 8.968313], [6.153686, 2.297396, 8.347699], [8.284954, 0.797146, 8.092205], [6.166456, 4.811914, 7.475813], [8.262422, 3.320935, 7.134297], [6.187114, 0.27484, 6.643984], [8.328956, 5.933213, 6.446985], [6.092887, 2.813297, 5.742143], [8.32943, 1.117816, 5.408757]]}}, {"cell": "clean (11-22) twin boundary", "k_mesh": [5, 5, 2], "energy_eV": -471251.61963105586, "stress_GPa": [[1.8758, 0.0, -0.0], [0.0, 1.0378, 0.0626], [-0.0, 0.0626, -0.0302]], "total_site_moment_bohr_magnetons": 0.0, "start_made_by": "relaxation in the learned potential PET-OMat", "start_angstrom": {"symbols": ["Ru", "Ru", "Ru", "Ru", "Ru", "Ru", "Ru", "Ru", "Ru", "Ru", "Ru", "Ru", "Ru", "Ru", "Ru", "Ru", "Ru", "Ru", "Ru", "Ru", "Ru", "Ru", "Ru", "Ru", "Ru", "Ru", "Ru", "Ru", "Ru", "Ru", "Ru", "Ru", "Ru", "Ru", "Ru", "Ru", "Ru", "Ru", "Ru", "Ru", "Ru", "Ru", "Ru", "Ru", "Ru", "Ru", "Ru", "Ru", "Ru", "Ru", "Ru", "Ru", "Ru", "Ru", "Ru", "Ru", "Ru", "Ru", "Ru", "Ru", "Ru", "Ru", "Ru", "Ru", "Ru", "Ru", "Ru", "Ru", "Ru", "Ru", "Ru", "Ru", "Ru", "Ru", "Ru", "Ru", "Ru", "Ru", "Ru", "Ru"], "cell": [[4.682946, 5.046903, -0.0], [-4.682946, 5.046903, -0.0], [0.0, -1.429956, 23.09771]], "positions": [[1.936356, 5.600171, 18.012226], [-1.932537, 3.076719, 18.012226], [-0.398132, -0.16113, 19.093845], [0.40195, 2.362321, 19.093845], [1.94678, 4.169196, 20.263036], [-1.942961, 1.645745, 20.263036], [-0.384989, 3.447389, 21.38852], [0.388808, 0.923937, 21.38852], [-2.73082, 2.715819, 22.542495], [2.734638, 5.239271, 22.542495], [-0.389347, 8.474634, 0.574299], [0.393165, 5.951182, 0.574299], [1.956483, 2.696162, 1.728274], [-1.952665, 5.219613, 1.728274], [-0.394693, 7.021257, 2.853759], [-4.284434, 4.497806, 2.853759], [-2.739604, 6.30468, 4.02295], [2.743423, 3.781229, 4.02295], [-0.405117, 5.590282, 5.104569], [0.408935, 8.113734, 5.104569], [-0.401537, 6.307587, 16.762403], [0.405355, 3.784136, 16.762403], [1.936608, 5.595296, 15.511534], [2.750156, 3.071845, 15.511534], [-0.398147, 4.881123, 14.43096], [0.401965, 2.357672, 14.43096], [1.9464, 4.161735, 13.259635], [-1.942581, 1.638284, 13.259635], [-0.386938, 3.440941, 12.138965], [0.390757, 5.964393, 12.138965], [1.954535, 2.702609, 10.977829], [2.73223, 5.22606, 10.977829], [-0.395073, 1.981815, 9.85716], [0.398891, 4.505266, 9.85716], [1.943326, 6.30933, 8.685835], [2.743438, 3.785878, 8.685835], [-0.404865, 5.595157, 7.605261], [0.408683, 3.071705, 7.605261], [1.939936, 4.882866, 6.354392], [-1.936118, 7.406317, 6.354392], [-2.74659, 5.600171, 18.012226], [2.750408, 3.076719, 18.012226], [-0.398132, 4.885773, 19.093845], [0.40195, 7.409224, 19.093845], [-2.736166, 4.169196, 20.263036], [-1.942961, 6.692647, 20.263036], [4.297956, 3.447389, 21.38852], [0.388808, 5.97084, 21.38852], [1.952126, 2.715819, 22.542495], [-1.948308, 5.239271, 22.542495], [-0.389347, 3.427731, 0.574299], [0.393165, 0.904279, 0.574299], [1.956483, 7.743064, 1.728274], [2.730281, 5.219613, 1.728274], [-0.394693, 1.974354, 2.853759], [0.398511, 4.497806, 2.853759], [1.943341, 6.30468, 4.02295], [-1.939523, 3.781229, 4.02295], [-0.405117, 0.54338, 5.104569], [0.408935, 3.066831, 5.104569], [-0.401537, 1.260684, 16.762403], [-4.277591, 3.784136, 16.762403], [-2.746338, 5.595296, 15.511534], [-1.93279, 3.071845, 15.511534], [-0.398147, -0.16578, 14.43096], [0.401965, 7.404574, 14.43096], [-2.736546, 4.161735, 13.259635], [-1.942581, 6.685187, 13.259635], [-0.386938, 8.487844, 12.138965], [0.390757, 0.91749, 12.138965], [-2.728411, 2.702609, 10.977829], [-1.950716, 5.22606, 10.977829], [-0.395073, 7.028718, 9.85716], [-4.284054, 4.505266, 9.85716], [-2.73962, 6.30933, 8.685835], [-1.939508, 3.785878, 8.685835], [-0.404865, 0.548254, 7.605261], [0.408683, 8.118608, 7.605261], [-2.743009, 4.882866, 6.354392], [-1.936118, 2.359414, 6.354392]]}, "relaxed_by_dft_angstrom": {"symbols": ["Ru", "Ru", "Ru", "Ru", "Ru", "Ru", "Ru", "Ru", "Ru", "Ru", "Ru", "Ru", "Ru", "Ru", "Ru", "Ru", "Ru", "Ru", "Ru", "Ru", "Ru", "Ru", "Ru", "Ru", "Ru", "Ru", "Ru", "Ru", "Ru", "Ru", "Ru", "Ru", "Ru", "Ru", "Ru", "Ru", "Ru", "Ru", "Ru", "Ru", "Ru", "Ru", "Ru", "Ru", "Ru", "Ru", "Ru", "Ru", "Ru", "Ru", "Ru", "Ru", "Ru", "Ru", "Ru", "Ru", "Ru", "Ru", "Ru", "Ru", "Ru", "Ru", "Ru", "Ru", "Ru", "Ru", "Ru", "Ru", "Ru", "Ru", "Ru", "Ru", "Ru", "Ru", "Ru", "Ru", "Ru", "Ru", "Ru", "Ru"], "cell": [[4.682946, 5.046903, 0.0], [-4.682946, 5.046903, 0.0], [0.0, -1.429956, 23.09771]], "positions": [[1.939258, 5.599033, 18.01309], [-1.93544, 3.075581, 18.01309], [-0.406529, -0.155664, 19.085657], [0.410347, 2.367787, 19.085657], [1.948109, 4.169616, 20.267463], [-1.94429, 1.646165, 20.267463], [-0.388038, 3.449269, 21.385978], [0.391856, 0.925818, 21.385978], [-2.73107, 2.711311, 22.546359], [2.734889, 5.234763, 22.546359], [-0.389597, 8.479142, 0.570435], [0.393416, 5.95569, 0.570435], [1.953435, 2.694281, 1.730817], [-1.949617, 5.217732, 1.730817], [-0.393364, 7.020837, 2.849332], [-4.285763, 4.497385, 2.849332], [-2.748002, 6.299214, 4.031138], [2.75182, 3.775763, 4.031138], [-0.402215, 5.59142, 5.103704], [0.406033, 8.114872, 5.103704], [-0.407131, 6.328487, 16.761617], [0.41095, 3.805036, 16.761617], [1.941139, 5.592477, 15.512982], [2.745625, 3.069026, 15.512982], [-0.407214, 4.881771, 14.439165], [0.411032, 2.35832, 14.439165], [1.949992, 4.158378, 13.253565], [-1.946174, 1.634926, 13.253565], [-0.389799, 3.446224, 12.144681], [0.393618, 5.969675, 12.144681], [1.951674, 2.697327, 10.972114], [2.735091, 5.220778, 10.972114], [-0.391481, 1.985172, 9.86323], [0.395299, 4.508624, 9.86323], [1.934259, 6.308682, 8.67763], [2.752505, 3.78523, 8.67763], [-0.400334, 5.597976, 7.603812], [0.404152, 3.074524, 7.603812], [1.934342, 4.861966, 6.355178], [-1.930523, 7.385417, 6.355178], [-2.743688, 5.599033, 18.01309], [2.747506, 3.075581, 18.01309], [-0.406529, 4.891239, 19.085657], [0.410347, 7.41469, 19.085657], [-2.734837, 4.169616, 20.267463], [-1.94429, 6.693068, 20.267463], [4.294908, 3.449269, 21.385978], [0.391856, 5.972721, 21.385978], [1.951876, 2.711311, 22.546359], [-1.948057, 5.234763, 22.546359], [-0.389597, 3.432239, 0.570435], [0.393416, 0.908787, 0.570435], [1.953435, 7.741184, 1.730817], [2.733329, 5.217732, 1.730817], [-0.393364, 1.973934, 2.849332], [0.397183, 4.497385, 2.849332], [1.934944, 6.299214, 4.031138], [-1.931126, 3.775763, 4.031138], [-0.402215, 0.544517, 5.103704], [0.406033, 3.067969, 5.103704], [-0.407131, 1.281584, 16.761617], [-4.271996, 3.805036, 16.761617], [-2.741807, 5.592477, 15.512982], [-1.937321, 3.069026, 15.512982], [-0.407214, -0.165132, 14.439165], [0.411032, 7.405223, 14.439165], [-2.732954, 4.158378, 13.253565], [-1.946174, 6.681829, 13.253565], [-0.389799, 8.493127, 12.144681], [0.393618, 0.922772, 12.144681], [-2.731272, 2.697327, 10.972114], [-1.947855, 5.220778, 10.972114], [-0.391481, 7.032075, 9.86323], [-4.287647, 4.508624, 9.86323], [-2.748687, 6.308682, 8.67763], [-1.930441, 3.78523, 8.67763], [-0.400334, 0.551073, 7.603812], [0.404152, 8.121427, 7.603812], [-2.748604, 4.861966, 6.355178], [-1.930523, 2.338514, 6.355178]]}}, {"cell": "(11-22) twin boundary with one Sb", "site": "in place of one Ru, 0.1 Å from site 3, with like sites only 2.65 Å apart, 12 neighbours at 2.66–2.84 Å and the next at 3.72", "energy_from_the_grain_eV": -0.477, "k_mesh": [5, 5, 2], "energy_eV": -471859.71071014606, "stress_GPa": [[0.1424, -0.1748, 0.0125], [-0.1748, -0.815, 0.0694], [0.0125, 0.0694, -1.6087]], "total_site_moment_bohr_magnetons": 0.0, "start_made_by": "relaxation in the learned potential PET-OMat", "start_angstrom": {"symbols": ["Ru", "Ru", "Ru", "Ru", "Ru", "Ru", "Ru", "Ru", "Ru", "Ru", "Ru", "Ru", "Ru", "Ru", "Ru", "Ru", "Ru", "Ru", "Ru", "Ru", "Ru", "Ru", "Ru", "Ru", "Ru", "Ru", "Ru", "Ru", "Ru", "Ru", "Ru", "Ru", "Ru", "Ru", "Ru", "Ru", "Ru", "Ru", "Ru", "Ru", "Ru", "Ru", "Ru", "Ru", "Ru", "Ru", "Ru", "Ru", "Ru", "Ru", "Ru", "Ru", "Ru", "Ru", "Ru", "Ru", "Ru", "Ru", "Ru", "Ru", "Ru", "Sb", "Ru", "Ru", "Ru", "Ru", "Ru", "Ru", "Ru", "Ru", "Ru", "Ru", "Ru", "Ru", "Ru", "Ru", "Ru", "Ru", "Ru", "Ru"], "cell": [[4.682946, 5.046903, 0.0], [-4.682946, 5.046903, 0.0], [0.0, -1.429956, 23.09771]], "positions": [[1.946175, 5.596335, 18.029804], [-1.88858, 3.069326, 18.055792], [-0.418003, -0.134769, 19.128689], [0.415955, 2.363473, 19.10028], [1.950345, 4.174849, 20.292876], [-1.9459, 1.652575, 20.293866], [-0.385736, 3.452701, 21.411424], [0.397274, 0.932269, 21.413868], [-2.727423, 2.717466, 22.568927], [2.737998, 5.240184, 22.56887], [-0.3859, 8.483067, 0.589029], [0.398431, 5.960039, 0.587505], [1.95666, 2.698262, 1.745775], [-1.945761, 5.222554, 1.745489], [-0.389905, 7.024602, 2.859994], [-4.281951, 4.500865, 2.860718], [-2.744579, 6.302886, 4.039128], [2.755379, 3.779488, 4.039478], [-0.397617, 5.594927, 5.108635], [0.408844, 8.11808, 5.108643], [-0.428065, 6.264267, 16.765532], [0.413782, 3.801822, 16.765381], [1.948409, 5.589532, 15.506811], [2.672217, 3.057952, 15.499974], [-0.394553, 4.891187, 14.425106], [0.415267, 2.352582, 14.43377], [1.951523, 4.16264, 13.237843], [-1.948886, 1.640124, 13.237159], [-0.387908, 3.448634, 12.128891], [0.393633, 5.974753, 12.136989], [1.955259, 2.700016, 10.965904], [2.737753, 5.225355, 10.95993], [-0.387815, 1.989481, 9.854905], [0.399596, 4.511219, 9.856331], [1.937388, 6.311754, 8.673235], [2.755402, 3.787831, 8.673243], [-0.396232, 5.601035, 7.60366], [0.407529, 3.07723, 7.601561], [1.938281, 4.864603, 6.356248], [-1.927177, 7.387087, 6.356941], [-2.7169, 5.624789, 18.057255], [2.675272, 3.064717, 18.035097], [-0.393377, 4.90183, 19.109511], [0.425808, 7.390404, 19.15311], [-2.723965, 4.175791, 20.285025], [-1.936155, 6.701862, 20.295184], [4.29826, 3.459587, 21.413077], [0.392244, 5.979087, 21.403808], [1.955956, 2.714552, 22.562081], [-1.94545, 5.238473, 22.565284], [-0.385784, 3.437394, 0.588414], [0.396729, 0.913285, 0.587416], [1.95676, 7.745486, 1.745082], [2.736061, 5.221307, 1.744651], [-0.390394, 1.977182, 2.8608], [0.400766, 4.500191, 2.861061], [1.938321, 6.302773, 4.039617], [-1.927814, 3.779737, 4.039891], [-0.397783, 0.547769, 5.108364], [0.408761, 3.071086, 5.108583], [-0.401104, 1.316794, 16.765911], [-4.229852, 3.717359, 16.766437], [-2.715465, 5.618985, 15.478237], [-1.892039, 3.062319, 15.48109], [-0.418634, -0.14639, 14.406632], [0.425109, 7.379059, 14.381223], [-2.722888, 4.163701, 13.245991], [-1.938643, 6.689223, 13.234644], [-0.386778, 8.50289, 12.127351], [0.39863, 0.927828, 12.12695], [-2.728033, 2.703102, 10.959259], [-1.945583, 5.223352, 10.963445], [-0.388001, 7.035144, 9.854524], [-4.284986, 4.511361, 9.856357], [-2.745555, 6.311585, 8.672725], [-1.926502, 3.788802, 8.672751], [-0.396627, 0.55389, 7.602831], [0.407623, 8.124469, 7.601843], [-2.744752, 4.864708, 6.35705], [-1.927432, 2.340382, 6.356802]]}, "relaxed_by_dft_angstrom": {"symbols": ["Ru", "Ru", "Ru", "Ru", "Ru", "Ru", "Ru", "Ru", "Ru", "Ru", "Ru", "Ru", "Ru", "Ru", "Ru", "Ru", "Ru", "Ru", "Ru", "Ru", "Ru", "Ru", "Ru", "Ru", "Ru", "Ru", "Ru", "Ru", "Ru", "Ru", "Ru", "Ru", "Ru", "Ru", "Ru", "Ru", "Ru", "Ru", "Ru", "Ru", "Ru", "Ru", "Ru", "Ru", "Ru", "Ru", "Ru", "Ru", "Ru", "Ru", "Ru", "Ru", "Ru", "Ru", "Ru", "Ru", "Ru", "Ru", "Ru", "Ru", "Ru", "Sb", "Ru", "Ru", "Ru", "Ru", "Ru", "Ru", "Ru", "Ru", "Ru", "Ru", "Ru", "Ru", "Ru", "Ru", "Ru", "Ru", "Ru", "Ru"], "cell": [[4.682946, 5.046903, 0.0], [-4.682946, 5.046903, 0.0], [0.0, -1.429956, 23.09771]], "positions": [[1.945006, 5.5995, 18.018638], [-1.882513, 3.069693, 18.057016], [-0.416362, -0.133795, 19.127028], [0.417893, 2.358527, 19.093435], [1.950542, 4.174933, 20.287085], [-1.954235, 1.654888, 20.291829], [-0.386179, 3.449629, 21.411339], [0.397064, 0.930001, 21.415537], [-2.727875, 2.722703, 22.568296], [2.73847, 5.240593, 22.56486], [-0.386484, 8.482194, 0.591129], [0.398765, 5.960391, 0.589173], [1.956238, 2.698572, 1.743717], [-1.946665, 5.224032, 1.743957], [-0.389743, 7.026357, 2.860492], [-4.282708, 4.501633, 2.860512], [-2.745209, 6.300697, 4.036965], [2.753496, 3.779348, 4.038786], [-0.399445, 5.59439, 5.111637], [0.408424, 8.118526, 5.109268], [-0.426005, 6.256436, 16.76714], [0.400325, 3.804661, 16.766171], [1.94807, 5.591621, 15.516356], [2.678157, 3.067207, 15.501727], [-0.39178, 4.88285, 14.420252], [0.41876, 2.349631, 14.440942], [1.952477, 4.162158, 13.242629], [-1.95461, 1.641889, 13.237952], [-0.388553, 3.444562, 12.129409], [0.394711, 5.970982, 12.140594], [1.954231, 2.69795, 10.969645], [2.737748, 5.226552, 10.962968], [-0.389141, 1.990489, 9.85341], [0.400692, 4.512528, 9.856672], [1.936964, 6.309801, 8.675961], [2.756396, 3.789846, 8.674959], [-0.398442, 5.599556, 7.603884], [0.406249, 3.076899, 7.602583], [1.937903, 4.865425, 6.358052], [-1.928656, 7.389494, 6.357434], [-2.70923, 5.621542, 18.062445], [2.678894, 3.075966, 18.033388], [-0.3908, 4.893356, 19.114685], [0.418845, 7.38162, 19.152417], [-2.723857, 4.173639, 20.283785], [-1.936201, 6.704122, 20.291138], [4.301729, 3.461567, 21.415842], [0.392167, 5.976662, 21.398934], [1.953361, 2.713663, 22.55858], [-1.946474, 5.244512, 22.562901], [-0.386701, 3.438442, 0.590305], [0.39671, 0.909699, 0.587126], [1.956278, 7.743914, 1.742118], [2.736626, 5.222981, 1.744646], [-0.390394, 1.977997, 2.860488], [0.399623, 4.499731, 2.862013], [1.937065, 6.303992, 4.038885], [-1.927097, 3.780883, 4.0406], [-0.399709, 0.548595, 5.10858], [0.409243, 3.070234, 5.108808], [-0.390888, 1.320485, 16.767016], [-4.235774, 3.723143, 16.767714], [-2.707667, 5.613769, 15.471731], [-1.884842, 3.061231, 15.477524], [-0.417494, -0.143209, 14.409351], [0.420734, 7.371499, 14.383092], [-2.721938, 4.161042, 13.246249], [-1.937279, 6.692098, 13.23816], [-0.38385, 8.503287, 12.123713], [0.398315, 0.925298, 12.123898], [-2.728659, 2.709413, 10.959559], [-1.945863, 5.230649, 10.965396], [-0.388165, 7.034711, 9.852679], [-4.285074, 4.509368, 9.856107], [-2.746064, 6.311814, 8.674326], [-1.928631, 3.788672, 8.674637], [-0.397724, 0.552655, 7.600682], [0.407835, 8.12283, 7.603019], [-2.74495, 4.866091, 6.357635], [-1.929168, 2.342834, 6.353961]]}}, {"cell": "(11-22) twin boundary with one Sb", "site": "in place of one Ru, 0.0 Å from site 1, with like sites only 2.50 Å apart, 11 neighbours at 2.58–2.83 Å and the next at 3.63", "energy_from_the_grain_eV": -0.343, "k_mesh": [5, 5, 2], "energy_eV": -471859.56798801484, "stress_GPa": [[0.3469, 0.0098, -0.1867], [0.0098, -0.8211, 0.2561], [-0.1867, 0.2561, -1.987]], "total_site_moment_bohr_magnetons": 0.0, "start_made_by": "relaxation in the learned potential PET-OMat", "start_angstrom": {"symbols": ["Ru", "Ru", "Ru", "Ru", "Ru", "Ru", "Ru", "Ru", "Ru", "Ru", "Ru", "Ru", "Ru", "Ru", "Ru", "Ru", "Ru", "Ru", "Ru", "Ru", "Ru", "Ru", "Ru", "Ru", "Ru", "Ru", "Ru", "Ru", "Ru", "Ru", "Ru", "Ru", "Ru", "Ru", "Ru", "Ru", "Ru", "Ru", "Ru", "Ru", "Ru", "Ru", "Ru", "Ru", "Ru", "Ru", "Ru", "Ru", "Ru", "Ru", "Ru", "Ru", "Ru", "Ru", "Ru", "Ru", "Ru", "Ru", "Ru", "Ru", "Ru", "Ru", "Ru", "Ru", "Ru", "Ru", "Ru", "Ru", "Ru", "Ru", "Ru", "Ru", "Ru", "Ru", "Ru", "Ru", "Sb", "Ru", "Ru", "Ru"], "cell": [[4.682946, 5.046903, 0.0], [-4.682946, 5.046903, 0.0], [0.0, -1.429956, 23.09771]], "positions": [[1.942223, 5.600429, 18.022214], [-1.931744, 3.077265, 18.021607], [-0.403975, -0.153507, 19.091308], [0.413042, 2.369121, 19.090279], [1.94893, 4.171121, 20.269434], [-1.942942, 1.648343, 20.269147], [-0.388524, 3.452161, 21.384008], [0.391389, 0.92787, 21.384889], [-2.7317, 2.712501, 22.541608], [2.733856, 5.235915, 22.541711], [-0.392824, 8.479973, 0.56152], [0.391056, 5.957553, 0.564632], [1.949381, 2.696848, 1.720408], [-1.953881, 5.220459, 1.720772], [-0.39659, 7.020978, 2.839688], [-4.285906, 4.491411, 2.826281], [-2.754979, 6.297442, 4.022915], [2.736777, 3.765923, 4.01188], [-0.412896, 5.596383, 5.094391], [0.40874, 8.115606, 5.093313], [-0.40112, 6.330299, 16.77475], [0.41609, 3.805133, 16.772994], [1.949443, 5.590525, 15.528302], [2.753005, 3.068524, 15.527883], [-0.40021, 4.882989, 14.457782], [0.418858, 2.35965, 14.460292], [1.960401, 4.158189, 13.273129], [-1.936078, 1.631996, 13.2767], [-0.372958, 3.444233, 12.163489], [0.404288, 5.969103, 12.169097], [1.95872, 2.691324, 10.992833], [2.748934, 5.217746, 10.990124], [-0.395695, 2.030504, 9.940538], [0.409001, 4.520175, 9.893967], [1.91449, 6.324284, 8.722654], [2.741544, 3.758906, 8.700145], [-0.401235, 5.605818, 7.613121], [0.416981, 3.149208, 7.604127], [1.896628, 4.85476, 6.288891], [-1.931957, 7.395895, 6.358714], [-2.740574, 5.600684, 18.022015], [2.751494, 3.077537, 18.021518], [-0.403953, 4.893206, 19.09164], [0.412698, 7.415736, 19.090177], [-2.734639, 4.171224, 20.269477], [-1.943286, 6.694703, 20.269683], [4.294202, 3.450751, 21.384014], [0.392164, 5.974695, 21.384652], [1.949559, 2.712671, 22.542055], [-1.949531, 5.236075, 22.541263], [-0.39245, 3.434689, 0.562528], [0.390955, 0.910055, 0.560571], [1.949761, 7.744453, 1.718206], [2.728252, 5.217936, 1.718221], [-0.392372, 1.974092, 2.832697], [0.391179, 4.496653, 2.838735], [1.932783, 6.296155, 4.023468], [-1.934983, 3.77589, 4.003408], [-0.412639, 0.5343, 5.029709], [0.389764, 3.074442, 5.091325], [-0.401568, 1.282498, 16.775112], [-4.266258, 3.806001, 16.774026], [-2.73276, 5.593199, 15.527052], [-1.929236, 3.068446, 15.527306], [-0.39753, -0.165348, 14.457243], [0.419782, 7.403741, 14.460492], [-2.722833, 4.1569, 13.277143], [-1.937119, 6.68175, 13.267927], [-0.383414, 8.490071, 12.179397], [0.4037, 0.915677, 12.17507], [-2.714401, 2.690016, 10.999292], [-1.93433, 5.215501, 10.99871], [-0.38742, 7.039656, 9.871651], [-4.261699, 4.479924, 9.926832], [-2.677899, 6.318162, 8.713576], [-1.919377, 3.792175, 8.689941], [-0.35819, 0.585137, 7.603328], [0.448732, 8.073771, 7.618558], [-2.715054, 4.870859, 6.324248], [-1.96318, 2.367011, 6.31977]]}, "relaxed_by_dft_angstrom": {"symbols": ["Ru", "Ru", "Ru", "Ru", "Ru", "Ru", "Ru", "Ru", "Ru", "Ru", "Ru", "Ru", "Ru", "Ru", "Ru", "Ru", "Ru", "Ru", "Ru", "Ru", "Ru", "Ru", "Ru", "Ru", "Ru", "Ru", "Ru", "Ru", "Ru", "Ru", "Ru", "Ru", "Ru", "Ru", "Ru", "Ru", "Ru", "Ru", "Ru", "Ru", "Ru", "Ru", "Ru", "Ru", "Ru", "Ru", "Ru", "Ru", "Ru", "Ru", "Ru", "Ru", "Ru", "Ru", "Ru", "Ru", "Ru", "Ru", "Ru", "Ru", "Ru", "Ru", "Ru", "Ru", "Ru", "Ru", "Ru", "Ru", "Ru", "Ru", "Ru", "Ru", "Ru", "Ru", "Ru", "Ru", "Sb", "Ru", "Ru", "Ru"], "cell": [[4.682946, 5.046903, 0.0], [-4.682946, 5.046903, 0.0], [0.0, -1.429956, 23.09771]], "positions": [[1.943564, 5.600102, 18.019924], [-1.93184, 3.077533, 18.022032], [-0.403984, -0.152801, 19.091045], [0.413938, 2.370739, 19.090494], [1.950954, 4.172503, 20.268268], [-1.944261, 1.650418, 20.267712], [-0.387563, 3.454681, 21.381205], [0.392243, 0.930613, 21.384508], [-2.731319, 2.716427, 22.54101], [2.734571, 5.238368, 22.540257], [-0.391629, 8.48424, 0.557407], [0.392428, 5.963053, 0.564353], [1.950593, 2.701772, 1.716982], [-1.9524, 5.225289, 1.717441], [-0.398713, 7.030007, 2.836467], [-4.285445, 4.496067, 2.825084], [-2.748322, 6.307561, 4.020608], [2.734114, 3.76949, 4.001863], [-0.412417, 5.594755, 5.090353], [0.407195, 8.116647, 5.095651], [-0.40003, 6.328389, 16.774947], [0.414025, 3.804037, 16.775332], [1.949691, 5.586915, 15.52956], [2.753849, 3.065264, 15.527042], [-0.400971, 4.877013, 14.459393], [0.419077, 2.356645, 14.461343], [1.958891, 4.148913, 13.277146], [-1.933787, 1.623531, 13.28024], [-0.372584, 3.442449, 12.155152], [0.404964, 5.962776, 12.170391], [1.956175, 2.683505, 11.000357], [2.746339, 5.217755, 10.998485], [-0.399079, 2.015212, 9.941759], [0.409772, 4.514618, 9.89269], [1.91994, 6.316759, 8.731847], [2.737372, 3.739754, 8.712335], [-0.398681, 5.597152, 7.602376], [0.42039, 3.144512, 7.597167], [1.913315, 4.870348, 6.290138], [-1.914881, 7.404322, 6.36351], [-2.740555, 5.600895, 18.019929], [2.751357, 3.077346, 18.020344], [-0.404408, 4.892282, 19.09255], [0.412536, 7.414799, 19.090002], [-2.733894, 4.17401, 20.268526], [-1.943662, 6.695655, 20.26763], [4.29569, 3.453431, 21.383374], [0.393971, 5.976228, 21.383699], [1.948812, 2.715897, 22.54042], [-1.947894, 5.238443, 22.539485], [-0.391253, 3.435992, 0.558043], [0.3927, 0.914067, 0.56109], [1.950385, 7.752523, 1.71645], [2.728364, 5.221163, 1.719307], [-0.391298, 1.976426, 2.830213], [0.390615, 4.502521, 2.838215], [1.930585, 6.307159, 4.024507], [-1.93424, 3.780405, 3.998984], [-0.426512, 0.544487, 5.017183], [0.387434, 3.085047, 5.095167], [-0.400866, 1.280924, 16.774755], [-4.266585, 3.802872, 16.777139], [-2.73377, 5.588985, 15.527073], [-1.929434, 3.066854, 15.526711], [-0.399253, -0.163282, 14.458901], [0.418342, 7.401419, 14.464772], [-2.722875, 4.153256, 13.278289], [-1.937649, 6.681339, 13.268144], [-0.384645, 8.479952, 12.184159], [0.403116, 0.904472, 12.182813], [-2.710607, 2.67828, 11.008163], [-1.936033, 5.20982, 11.001761], [-0.386087, 7.031887, 9.869662], [-4.266208, 4.47136, 9.929608], [-2.677693, 6.316219, 8.718382], [-1.921618, 3.794165, 8.686479], [-0.369989, 0.569896, 7.597159], [0.454244, 8.062496, 7.631391], [-2.730098, 4.891502, 6.315348], [-1.969627, 2.395624, 6.323871]]}}, {"cell": "(11-22) twin boundary with one Sb", "site": "in place of one Ru, 0.0 Å from site 2, with like sites only 2.65 Å apart, 12 neighbours at 2.68–2.80 Å and the next at 3.73", "energy_from_the_grain_eV": -0.079, "k_mesh": [5, 5, 2], "energy_eV": -471859.30336385657, "stress_GPa": [[0.3144, -0.0089, -0.0332], [-0.0089, -0.825, 0.2847], [-0.0332, 0.2847, -2.0343]], "total_site_moment_bohr_magnetons": 0.0, "start_made_by": "relaxation in the learned potential PET-OMat", "start_angstrom": {"symbols": ["Ru", "Ru", "Ru", "Ru", "Ru", "Ru", "Ru", "Ru", "Ru", "Ru", "Ru", "Ru", "Ru", "Ru", "Ru", "Ru", "Ru", "Ru", "Ru", "Ru", "Ru", "Ru", "Ru", "Ru", "Ru", "Ru", "Ru", "Ru", "Ru", "Ru", "Ru", "Ru", "Ru", "Ru", "Ru", "Ru", "Ru", "Ru", "Ru", "Ru", "Ru", "Ru", "Ru", "Ru", "Ru", "Ru", "Ru", "Ru", "Ru", "Ru", "Ru", "Ru", "Ru", "Ru", "Ru", "Ru", "Ru", "Ru", "Ru", "Ru", "Ru", "Ru", "Ru", "Ru", "Sb", "Ru", "Ru", "Ru", "Ru", "Ru", "Ru", "Ru", "Ru", "Ru", "Ru", "Ru", "Ru", "Ru", "Ru", "Ru"], "cell": [[4.682946, 5.046903, 0.0], [-4.682946, 5.046903, 0.0], [0.0, -1.429956, 23.09771]], "positions": [[1.951515, 5.600053, 18.039371], [-1.930003, 3.087013, 18.037851], [-0.402561, -0.152076, 19.117037], [0.414427, 2.370332, 19.115051], [1.953602, 4.171843, 20.287065], [-1.939491, 1.653911, 20.289213], [-0.382083, 3.453627, 21.405445], [0.396059, 0.928917, 21.406684], [-2.726068, 2.714687, 22.561517], [2.740527, 5.237907, 22.560868], [-0.384661, 8.482671, 0.582871], [0.398649, 5.95846, 0.58337], [1.957817, 2.69843, 1.739413], [-1.944994, 5.221721, 1.739266], [-0.389468, 7.024772, 2.854734], [-4.280864, 4.500988, 2.853855], [-2.744024, 6.30356, 4.032928], [2.755798, 3.780366, 4.032394], [-0.396661, 5.596151, 5.100778], [0.409887, 8.119215, 5.101327], [-0.410151, 6.323429, 16.753776], [0.404173, 3.79907, 16.788878], [1.891556, 5.606528, 15.565825], [2.695174, 3.004392, 15.541176], [-0.407341, 4.880769, 14.437622], [0.435264, 2.408743, 14.435427], [1.921713, 4.135371, 13.211424], [-1.977734, 1.664914, 13.222853], [-0.39501, 3.443602, 12.14908], [0.393064, 5.969288, 12.13086], [1.963241, 2.70981, 10.951483], [2.736355, 5.228954, 10.960715], [-0.393249, 1.993817, 9.835465], [0.397932, 4.512762, 9.850248], [1.938186, 6.313912, 8.665223], [2.755965, 3.792182, 8.662457], [-0.396951, 5.601142, 7.595791], [0.408121, 3.080707, 7.592937], [1.938748, 4.867016, 6.348368], [-1.926116, 7.388345, 6.349994], [-2.746927, 5.607913, 18.044283], [2.769655, 3.080283, 18.033397], [-0.400227, 4.891551, 19.11762], [0.412735, 7.416871, 19.107533], [-2.729552, 4.175924, 20.288907], [-1.937179, 6.696841, 20.286288], [4.300092, 3.45043, 21.408954], [0.398585, 5.975133, 21.407443], [1.956931, 2.714869, 22.561523], [-1.942892, 5.239312, 22.562054], [-0.38522, 3.435498, 0.583654], [0.398967, 0.912434, 0.583193], [1.958072, 7.744921, 1.739637], [2.738377, 5.221455, 1.739709], [-0.389002, 1.977918, 2.854356], [0.401983, 4.501648, 2.853807], [1.939333, 6.303871, 4.032622], [-1.926641, 3.780463, 4.03312], [-0.397011, 0.548923, 5.100044], [0.4094, 3.072456, 5.101471], [-0.40134, 1.299703, 16.854165], [-4.239679, 3.760816, 16.850113], [-2.680801, 5.559488, 15.548543], [-1.923765, 3.052838, 15.510165], [-0.406511, -0.16627, 14.46832], [0.416667, 7.35422, 14.449673], [-2.685973, 4.15664, 13.228104], [-1.946521, 6.672363, 13.246307], [-0.405131, 8.469267, 12.083422], [0.409896, 0.953082, 12.083608], [-2.734158, 2.706547, 10.950878], [-1.944148, 5.227482, 10.95163], [-0.384454, 7.040846, 9.853361], [-4.28489, 4.519696, 9.84115], [-2.745178, 6.314671, 8.660033], [-1.927563, 3.789313, 8.66942], [-0.395599, 0.555704, 7.593607], [0.407377, 8.124303, 7.592447], [-2.744025, 4.865646, 6.349736], [-1.927135, 2.341776, 6.348618]]}, "relaxed_by_dft_angstrom": {"symbols": ["Ru", "Ru", "Ru", "Ru", "Ru", "Ru", "Ru", "Ru", "Ru", "Ru", "Ru", "Ru", "Ru", "Ru", "Ru", "Ru", "Ru", "Ru", "Ru", "Ru", "Ru", "Ru", "Ru", "Ru", "Ru", "Ru", "Ru", "Ru", "Ru", "Ru", "Ru", "Ru", "Ru", "Ru", "Ru", "Ru", "Ru", "Ru", "Ru", "Ru", "Ru", "Ru", "Ru", "Ru", "Ru", "Ru", "Ru", "Ru", "Ru", "Ru", "Ru", "Ru", "Ru", "Ru", "Ru", "Ru", "Ru", "Ru", "Ru", "Ru", "Ru", "Ru", "Ru", "Ru", "Sb", "Ru", "Ru", "Ru", "Ru", "Ru", "Ru", "Ru", "Ru", "Ru", "Ru", "Ru", "Ru", "Ru", "Ru", "Ru"], "cell": [[4.682946, 5.046903, 0.0], [-4.682946, 5.046903, 0.0], [0.0, -1.429956, 23.09771]], "positions": [[1.955018, 5.593176, 18.047871], [-1.931066, 3.081324, 18.042614], [-0.402376, -0.159954, 19.111841], [0.410449, 2.365258, 19.107186], [1.950417, 4.162269, 20.287313], [-1.940561, 1.64734, 20.295298], [-0.381947, 3.452024, 21.40462], [0.397625, 0.924248, 21.403596], [-2.726299, 2.710185, 22.560795], [2.739747, 5.235975, 22.56108], [-0.385428, 8.480313, 0.581821], [0.398721, 5.957695, 0.583429], [1.957205, 2.698111, 1.739967], [-1.944907, 5.220237, 1.739562], [-0.388543, 7.024942, 2.85637], [-4.281303, 4.50179, 2.852859], [-2.743883, 6.30363, 4.033082], [2.756247, 3.779801, 4.030032], [-0.396092, 5.598516, 5.102139], [0.409968, 8.122729, 5.101752], [-0.407688, 6.322354, 16.757731], [0.410998, 3.796093, 16.787478], [1.892476, 5.617189, 15.572074], [2.704205, 3.005487, 15.533972], [-0.409816, 4.876733, 14.440314], [0.432578, 2.41214, 14.431885], [1.927282, 4.1497, 13.216888], [-1.967638, 1.673918, 13.220096], [-0.386761, 3.436687, 12.146573], [0.393449, 5.969363, 12.124818], [1.963193, 2.722951, 10.951406], [2.737153, 5.228652, 10.959527], [-0.396842, 2.000529, 9.831914], [0.398176, 4.516068, 9.848017], [1.937025, 6.320035, 8.66568], [2.75682, 3.799405, 8.659214], [-0.402271, 5.602096, 7.597502], [0.407474, 3.082213, 7.590402], [1.939237, 4.868854, 6.346782], [-1.926981, 7.390524, 6.351003], [-2.743948, 5.598872, 18.043279], [2.763552, 3.066321, 18.039392], [-0.400879, 4.887181, 19.12315], [0.414886, 7.415117, 19.106836], [-2.728649, 4.170571, 20.293441], [-1.937792, 6.688532, 20.288178], [4.299275, 3.450838, 21.409979], [0.399137, 5.971579, 21.408265], [1.956866, 2.712761, 22.561797], [-1.943471, 5.237428, 22.563768], [-0.385558, 3.434152, 0.583629], [0.399229, 0.910151, 0.583508], [1.957281, 7.744765, 1.740134], [2.73778, 5.219737, 1.74093], [-0.388274, 1.978427, 2.853915], [0.401236, 4.501627, 2.854274], [1.938475, 6.303463, 4.033368], [-1.926194, 3.780761, 4.03286], [-0.399812, 0.549355, 5.098135], [0.408622, 3.073273, 5.102011], [-0.397748, 1.293508, 16.846554], [-4.257486, 3.761314, 16.846407], [-2.689447, 5.566624, 15.550277], [-1.926159, 3.060835, 15.522014], [-0.392144, -0.162959, 14.456351], [0.416339, 7.346524, 14.455239], [-2.692041, 4.165992, 13.232119], [-1.945898, 6.673843, 13.248851], [-0.397718, 8.472286, 12.080598], [0.405946, 0.956322, 12.072738], [-2.736365, 2.713635, 10.949442], [-1.942427, 5.232781, 10.957005], [-0.383821, 7.037269, 9.856935], [-4.287428, 4.527105, 9.834293], [-2.745301, 6.31589, 8.661013], [-1.926326, 3.785254, 8.675471], [-0.394238, 0.553724, 7.590328], [0.404767, 8.124844, 7.588448], [-2.743622, 4.868611, 6.352264], [-1.928815, 2.345226, 6.349854]]}}, {"cell": "clean Σ7(0001) twist boundary", "k_mesh": [5, 5, 1], "energy_eV": -494812.4085025816, "stress_GPa": [[0.6578, 0.0154, 0.0758], [0.0154, 0.58, 0.4806], [0.0758, 0.4806, -0.583]], "total_site_moment_bohr_magnetons": 0.0, "start_made_by": "relaxation in the learned potential PET-OMat", "start_angstrom": {"symbols": ["Ru", "Ru", "Ru", "Ru", "Ru", "Ru", "Ru", "Ru", "Ru", "Ru", "Ru", "Ru", "Ru", "Ru", "Ru", "Ru", "Ru", "Ru", "Ru", "Ru", "Ru", "Ru", "Ru", "Ru", "Ru", "Ru", "Ru", "Ru", "Ru", "Ru", "Ru", "Ru", "Ru", "Ru", "Ru", "Ru", "Ru", "Ru", "Ru", "Ru", "Ru", "Ru", "Ru", "Ru", "Ru", "Ru", "Ru", "Ru", "Ru", "Ru", "Ru", "Ru", "Ru", "Ru", "Ru", "Ru", "Ru", "Ru", "Ru", "Ru", "Ru", "Ru", "Ru", "Ru", "Ru", "Ru", "Ru", "Ru", "Ru", "Ru", "Ru", "Ru", "Ru", "Ru", "Ru", "Ru", "Ru", "Ru", "Ru", "Ru", "Ru", "Ru", "Ru", "Ru"], "cell": [[6.75925, 2.341473, 0.0], [1.35185, 7.024419, 0.0], [0.225308, 2.809767, 25.827049]], "positions": [[0.902868, 3.211576, 22.634739], [6.273424, 4.771866, 20.570507], [2.272997, 5.568204, 22.641307], [0.995891, 4.755861, 20.528429], [3.634771, 7.895809, 22.659712], [2.262351, 7.191777, 20.583], [4.953037, 10.230827, 22.644286], [3.587868, 9.466134, 20.482817], [4.951775, 5.563034, 22.679891], [3.578474, 4.743721, 20.551294], [6.321469, 7.865378, 22.657082], [4.992962, 7.099325, 20.512741], [7.659033, 10.244788, 22.645814], [6.302421, 9.418321, 20.603267], [0.686711, 0.401295, 1.081702], [7.665914, 11.79725, 24.779835], [2.037118, 2.747386, 1.080806], [0.915997, 4.772589, 24.774962], [3.38613, 5.085299, 1.077103], [2.259016, 7.119687, 24.779676], [4.741876, 7.427949, 1.081066], [3.609691, 9.457248, 24.762253], [4.742724, 2.742212, 1.099537], [3.611227, 4.769961, 24.778631], [6.094287, 5.078427, 1.082655], [4.96678, 7.113478, 24.78574], [7.437415, 7.425723, 1.085965], [6.316775, 9.451075, 24.780367], [2.073836, 7.429092, 5.292091], [7.447708, 8.988986, 3.225661], [2.058842, 2.777042, 5.256673], [0.695641, 1.953935, 3.215358], [3.355308, 5.101786, 5.345286], [2.030174, 4.332796, 3.208727], [4.771797, 7.448068, 5.310386], [3.399852, 6.637977, 3.18046], [4.764372, 2.740607, 5.386003], [3.401707, 1.964692, 3.215275], [6.095573, 5.000514, 5.281654], [4.718445, 4.304192, 3.206577], [7.356886, 7.44464, 5.325313], [6.078654, 6.628881, 3.219114], [1.527866, 5.028132, 16.110754], [6.664718, 7.181141, 18.223745], [4.035603, 4.066397, 16.116173], [2.498455, 3.848061, 18.25843], [7.931295, 10.066205, 16.132493], [6.378504, 9.893301, 18.171444], [3.668701, 6.715937, 16.137154], [2.118374, 6.446765, 18.192878], [6.184978, 5.710265, 16.138042], [4.672639, 5.524188, 18.300774], [3.288831, 9.412189, 16.096887], [0.430285, 2.116533, 18.216664], [5.777623, 8.407314, 16.131516], [4.251338, 8.155354, 18.227038], [1.547048, 5.052375, 11.862162], [6.749485, 7.171768, 13.999498], [4.0543, 4.053639, 11.860983], [2.508498, 3.827598, 13.985798], [7.913766, 10.072383, 11.869683], [6.371462, 9.851587, 13.999765], [3.662779, 6.722991, 11.852136], [2.12053, 6.497933, 13.99763], [6.176185, 5.726581, 11.863688], [4.634583, 5.501326, 14.008517], [1.924368, 2.37216, 11.861516], [0.383234, 2.151433, 13.992624], [5.788143, 8.395804, 11.874574], [4.242523, 8.169536, 14.001038], [1.635983, 5.043784, 7.643166], [6.769664, 7.19568, 9.746989], [4.04586, 4.058929, 7.639888], [2.518893, 3.815795, 9.731402], [7.87046, 10.105978, 7.635613], [5.010824, 2.811502, 9.765272], [3.630803, 6.701983, 7.554616], [2.112703, 6.516207, 9.725546], [6.170389, 5.782035, 7.66414], [4.627182, 5.50647, 9.725727], [1.912656, 2.330351, 7.690208], [0.361871, 2.15711, 9.729363], [5.796156, 8.373907, 7.608014], [4.259148, 8.157594, 9.742872]]}, "relaxed_by_dft_angstrom": {"symbols": ["Ru", "Ru", "Ru", "Ru", "Ru", "Ru", "Ru", "Ru", "Ru", "Ru", "Ru", "Ru", "Ru", "Ru", "Ru", "Ru", "Ru", "Ru", "Ru", "Ru", "Ru", "Ru", "Ru", "Ru", "Ru", "Ru", "Ru", "Ru", "Ru", "Ru", "Ru", "Ru", "Ru", "Ru", "Ru", "Ru", "Ru", "Ru", "Ru", "Ru", "Ru", "Ru", "Ru", "Ru", "Ru", "Ru", "Ru", "Ru", "Ru", "Ru", "Ru", "Ru", "Ru", "Ru", "Ru", "Ru", "Ru", "Ru", "Ru", "Ru", "Ru", "Ru", "Ru", "Ru", "Ru", "Ru", "Ru", "Ru", "Ru", "Ru", "Ru", "Ru", "Ru", "Ru", "Ru", "Ru", "Ru", "Ru", "Ru", "Ru", "Ru", "Ru", "Ru", "Ru"], "cell": [[6.75925, 2.341473, 0.0], [1.35185, 7.024419, 0.0], [0.225308, 2.809767, 25.827049]], "positions": [[0.908792, 3.205476, 22.630252], [6.289533, 4.764894, 20.567296], [2.272858, 5.557547, 22.635755], [0.986373, 4.737231, 20.539075], [3.629604, 7.889319, 22.662644], [2.272736, 7.161603, 20.574546], [4.957556, 10.221301, 22.638516], [3.597254, 9.46409, 20.501941], [4.958827, 5.553173, 22.67764], [3.583399, 4.739599, 20.54551], [6.322589, 7.866634, 22.65319], [4.987436, 7.086538, 20.51908], [7.662405, 10.235023, 22.640287], [6.300674, 9.409823, 20.586335], [0.688528, 0.401273, 1.095444], [7.66629, 11.79822, 24.766783], [2.039298, 2.750667, 1.087625], [0.918363, 4.769259, 24.771678], [3.388663, 5.08893, 1.098839], [2.262864, 7.117142, 24.771539], [4.740085, 7.43395, 1.097937], [3.609862, 9.453592, 24.751876], [4.745325, 2.746498, 1.110454], [3.615456, 4.765013, 24.762643], [6.093595, 5.081548, 1.091955], [4.967098, 7.110065, 24.763826], [7.437149, 7.429977, 1.088748], [6.317033, 9.448626, 24.774463], [2.062757, 7.436791, 5.297872], [7.445714, 8.995305, 3.231039], [2.064392, 2.788939, 5.275507], [0.695929, 1.963811, 3.220875], [3.366294, 5.114991, 5.339251], [2.032436, 4.332841, 3.21257], [4.76922, 7.453279, 5.315918], [3.395908, 6.647746, 3.182224], [4.759841, 2.743291, 5.36512], [3.399234, 1.97564, 3.221279], [6.088373, 5.031912, 5.288662], [4.727035, 4.310366, 3.203161], [7.369325, 7.462649, 5.316503], [6.082201, 6.64078, 3.224191], [1.530126, 5.043136, 16.115482], [6.673588, 7.184978, 18.225622], [4.039669, 4.070057, 16.118487], [2.489797, 3.851593, 18.252466], [7.925754, 10.073951, 16.134712], [6.375124, 9.906801, 18.189666], [3.66809, 6.725406, 16.140739], [2.125283, 6.468551, 18.201953], [6.18271, 5.722132, 16.143165], [4.661313, 5.544233, 18.273199], [3.285354, 9.416169, 16.100107], [0.416734, 2.141605, 18.21412], [5.780229, 8.416187, 16.133762], [4.257736, 8.169572, 18.232619], [1.549224, 5.049625, 11.85374], [6.744457, 7.173854, 14.006943], [4.054473, 4.050647, 11.844917], [2.507241, 3.82872, 14.003605], [7.910844, 10.067573, 11.860994], [6.368734, 9.854477, 14.011397], [3.661501, 6.720672, 11.840802], [2.120823, 6.497823, 14.005657], [6.172593, 5.725614, 11.855891], [4.633011, 5.502563, 14.019895], [1.923936, 2.368489, 11.849815], [0.383732, 2.155296, 13.99988], [5.786143, 8.393932, 11.855855], [4.23963, 8.171379, 14.016644], [1.622238, 5.03875, 7.640122], [6.764555, 7.179211, 9.741753], [4.036976, 4.044691, 7.632622], [2.513121, 3.805672, 9.728886], [7.878681, 10.081303, 7.640669], [5.010843, 2.807336, 9.762901], [3.637635, 6.68282, 7.584277], [2.112224, 6.502581, 9.719521], [6.159208, 5.759993, 7.656279], [4.624528, 5.495915, 9.721134], [1.912095, 2.314523, 7.671173], [0.364678, 2.149043, 9.725783], [5.803502, 8.370088, 7.613211], [4.252063, 8.153317, 9.739669]]}}, {"cell": "Σ7(0001) twist boundary with one Sb", "site": "in place of one Ru, 0.2 Å from site 6, 10 neighbours at 2.54–2.83 Å and the next at 3.24", "energy_from_the_grain_eV": -0.82, "k_mesh": [5, 5, 1], "energy_eV": -495420.83130852995, "stress_GPa": [[-0.918, -0.0071, 0.314], [-0.0071, -1.0141, 0.0554], [0.314, 0.0554, -2.6989]], "total_site_moment_bohr_magnetons": 0.0, "start_made_by": "relaxation in the learned potential PET-OMat", "start_angstrom": {"symbols": ["Ru", "Sb", "Ru", "Ru", "Ru", "Ru", "Ru", "Ru", "Ru", "Ru", "Ru", "Ru", "Ru", "Ru", "Ru", "Ru", "Ru", "Ru", "Ru", "Ru", "Ru", "Ru", "Ru", "Ru", "Ru", "Ru", "Ru", "Ru", "Ru", "Ru", "Ru", "Ru", "Ru", "Ru", "Ru", "Ru", "Ru", "Ru", "Ru", "Ru", "Ru", "Ru", "Ru", "Ru", "Ru", "Ru", "Ru", "Ru", "Ru", "Ru", "Ru", "Ru", "Ru", "Ru", "Ru", "Ru", "Ru", "Ru", "Ru", "Ru", "Ru", "Ru", "Ru", "Ru", "Ru", "Ru", "Ru", "Ru", "Ru", "Ru", "Ru", "Ru", "Ru", "Ru", "Ru", "Ru", "Ru", "Ru", "Ru", "Ru", "Ru", "Ru", "Ru", "Ru"], "cell": [[6.75925, 2.341473, 0.0], [1.35185, 7.024419, 0.0], [0.225308, 2.809767, 25.827049]], "positions": [[1.183837, 3.136821, 22.720031], [6.498958, 4.693124, 20.581183], [2.504918, 5.442539, 22.668842], [1.181023, 4.753987, 20.511229], [3.85127, 7.810248, 22.702897], [2.581069, 6.935207, 20.573987], [5.224483, 10.118054, 22.651299], [3.894888, 9.401457, 20.559357], [5.165376, 5.475327, 22.746908], [3.729599, 4.626116, 20.504225], [6.540111, 7.769169, 22.690913], [5.138778, 7.081202, 20.506666], [7.917185, 10.079303, 22.713701], [6.533877, 9.267129, 20.547225], [0.919756, 0.301987, 1.120722], [7.905806, 11.695384, 24.782185], [2.282927, 2.648372, 1.116704], [1.152782, 4.679037, 24.809889], [3.626501, 4.99233, 1.129486], [2.509834, 7.0097, 24.813346], [4.982233, 7.331895, 1.114286], [3.860075, 9.357867, 24.799173], [4.983121, 2.649114, 1.131186], [3.849061, 4.659221, 24.794726], [6.335244, 4.978572, 1.124439], [5.198211, 7.020591, 24.801046], [7.678851, 7.329188, 1.108239], [6.552404, 9.341153, 24.808308], [2.224502, 7.346534, 5.330238], [7.67087, 8.899786, 3.242387], [2.352909, 2.689066, 5.312515], [0.944418, 1.86906, 3.247913], [3.615478, 5.036663, 5.297845], [2.279836, 4.216455, 3.241261], [4.981086, 7.301845, 5.36725], [3.626788, 6.572641, 3.202832], [4.977725, 2.676551, 5.368865], [3.639624, 1.854969, 3.228066], [6.354608, 4.931154, 5.354064], [4.984529, 4.216214, 3.242835], [7.654289, 7.33551, 5.264384], [6.312665, 6.538388, 3.227934], [1.319942, 5.148632, 16.095665], [6.506823, 7.279083, 18.218759], [3.806532, 4.171251, 16.089226], [2.297932, 3.912555, 18.251302], [7.665958, 10.164807, 16.104074], [6.112224, 9.993033, 18.186539], [3.419683, 6.822216, 16.130358], [1.817462, 6.601608, 18.203557], [5.944188, 5.846649, 16.105401], [4.426536, 5.676606, 18.187328], [3.080223, 9.51091, 16.087801], [0.17947, 2.268317, 18.085239], [5.556291, 8.509928, 16.123883], [4.049912, 8.227236, 18.247522], [1.314964, 5.150067, 11.845985], [6.517617, 7.277786, 13.997026], [3.819225, 4.145061, 11.840646], [2.275081, 3.926973, 13.989521], [7.680629, 10.164874, 11.859643], [6.131035, 9.951373, 13.997777], [3.435979, 6.820505, 11.833515], [1.8885, 6.600037, 13.991263], [5.938133, 5.829341, 11.848122], [4.399146, 5.605457, 13.996654], [1.692038, 2.470686, 11.844028], [0.154161, 2.256075, 13.988111], [5.55141, 8.494194, 11.8367], [4.010401, 8.26649, 14.008751], [1.345772, 5.163517, 7.687066], [6.522518, 7.271488, 9.723005], [3.806051, 4.075576, 7.644377], [2.274337, 3.900931, 9.725545], [7.702716, 10.164193, 7.612451], [4.80055, 2.914298, 9.760444], [3.48393, 6.785139, 7.599541], [1.894048, 6.612379, 9.738415], [5.897361, 5.884691, 7.631535], [4.392529, 5.576291, 9.71813], [1.644959, 2.436388, 7.656362], [0.124247, 2.245562, 9.746932], [5.549167, 8.477104, 7.642402], [3.999953, 8.263036, 9.72084]]}, "relaxed_by_dft_angstrom": {"symbols": ["Ru", "Sb", "Ru", "Ru", "Ru", "Ru", "Ru", "Ru", "Ru", "Ru", "Ru", "Ru", "Ru", "Ru", "Ru", "Ru", "Ru", "Ru", "Ru", "Ru", "Ru", "Ru", "Ru", "Ru", "Ru", "Ru", "Ru", "Ru", "Ru", "Ru", "Ru", "Ru", "Ru", "Ru", "Ru", "Ru", "Ru", "Ru", "Ru", "Ru", "Ru", "Ru", "Ru", "Ru", "Ru", "Ru", "Ru", "Ru", "Ru", "Ru", "Ru", "Ru", "Ru", "Ru", "Ru", "Ru", "Ru", "Ru", "Ru", "Ru", "Ru", "Ru", "Ru", "Ru", "Ru", "Ru", "Ru", "Ru", "Ru", "Ru", "Ru", "Ru", "Ru", "Ru", "Ru", "Ru", "Ru", "Ru", "Ru", "Ru", "Ru", "Ru", "Ru", "Ru"], "cell": [[6.75925, 2.341473, 0.0], [1.35185, 7.024419, 0.0], [0.225308, 2.809767, 25.827049]], "positions": [[1.150268, 3.14348, 22.722103], [6.455758, 4.704824, 20.579512], [2.478536, 5.460473, 22.66908], [1.168378, 4.758984, 20.504789], [3.834578, 7.815697, 22.689868], [2.523231, 6.972863, 20.587032], [5.185936, 10.130352, 22.657084], [3.871365, 9.392392, 20.524379], [5.138528, 5.483575, 22.743785], [3.695683, 4.636562, 20.523018], [6.515887, 7.77309, 22.694001], [5.11875, 7.096739, 20.502932], [7.891064, 10.102296, 22.718197], [6.494549, 9.281455, 20.570035], [0.902217, 0.306579, 1.122455], [7.884464, 11.702428, 24.786215], [2.262334, 2.649294, 1.120412], [1.128791, 4.693179, 24.802506], [3.611463, 4.99684, 1.116093], [2.492439, 7.017285, 24.823516], [4.964447, 7.331818, 1.108298], [3.839861, 9.364599, 24.798439], [4.959746, 2.653895, 1.131866], [3.8195, 4.664539, 24.80207], [6.316422, 4.979968, 1.116308], [5.171555, 7.028677, 24.808475], [7.657629, 7.328306, 1.111], [6.528849, 9.346597, 24.806089], [2.232242, 7.348332, 5.3368], [7.658091, 8.896828, 3.235506], [2.320722, 2.67278, 5.29476], [0.92422, 1.863337, 3.244943], [3.601781, 5.017828, 5.310712], [2.259694, 4.221387, 3.246066], [4.962431, 7.308084, 5.349685], [3.615088, 6.561727, 3.204568], [4.973169, 2.68085, 5.382885], [3.623413, 1.854225, 3.225383], [6.334718, 4.912219, 5.33352], [4.960312, 4.213474, 3.248921], [7.621136, 7.331665, 5.294001], [6.29908, 6.533734, 3.228092], [1.340455, 5.127361, 16.093801], [6.512543, 7.278606, 18.205994], [3.826728, 4.159768, 16.09378], [2.338802, 3.919728, 18.2549], [7.699413, 10.154287, 16.108824], [6.146018, 9.96755, 18.178655], [3.451411, 6.808475, 16.126273], [1.857365, 6.571842, 18.190922], [5.972464, 5.829487, 16.110604], [4.45105, 5.65151, 18.217338], [3.108391, 9.503907, 16.086089], [0.226147, 2.23974, 18.099824], [5.578748, 8.502846, 16.130644], [4.083373, 8.207829, 18.22828], [1.329448, 5.150391, 11.845388], [6.543011, 7.27027, 13.997404], [3.8391, 4.142515, 11.843485], [2.298717, 3.921445, 13.977669], [7.700108, 10.165362, 11.854805], [6.156074, 9.947747, 13.994806], [3.456212, 6.816821, 11.837684], [1.906672, 6.594122, 13.993944], [5.957229, 5.825934, 11.848938], [4.42387, 5.598037, 13.997521], [1.707021, 2.468411, 11.845319], [0.177217, 2.247347, 13.988482], [5.569302, 8.491951, 11.841517], [4.035897, 8.258577, 13.999325], [1.376918, 5.166066, 7.669685], [6.547271, 7.278687, 9.721864], [3.834682, 4.100157, 7.645839], [2.292087, 3.908693, 9.727738], [7.699014, 10.186397, 7.613517], [4.811316, 2.914503, 9.758994], [3.490477, 6.814574, 7.595711], [1.908289, 6.614677, 9.741215], [5.918134, 5.887851, 7.63986], [4.410664, 5.583398, 9.718288], [1.670196, 2.438722, 7.662875], [0.144708, 2.250212, 9.740374], [5.5641, 8.47081, 7.637658], [4.022168, 8.261402, 9.720802]]}}], "run_times": ["r²SCAN lattice constants in the DFT code (2 atoms): 54 s on 16 vCPUs (Intel Xeon).", "r²SCAN equation of state in the DFT code (2 atoms): 19 s on 16 vCPUs (AMD EPYC).", "vibrations with the learned potential PET-OMat (96 atoms): 56 s on 16 vCPUs (AMD EPYC).", "search for sites, and vibrations, with the learned potential PET-OMat, 4 runs (80 to 96 atoms): 55 to 274 s each on 16 vCPUs (AMD EPYC).", "r²SCAN relaxation, 12 runs (80 to 96 atoms): 39 to 480 s each on 16 vCPUs (AMD EPYC, Intel Xeon).", "search for the boundary's structure with the learned potential PET-OMat, 3 runs (80 to 88 atoms): 65 to 67 s each on 16 vCPUs (AMD EPYC)."]}